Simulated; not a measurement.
{"material": "Ca in Ni at 550 K", "family": "solutes at the grain boundaries of a chip's metals", "design": {"metal": "Ni", "solute": "Ca", "kelvin": 550}, "subject": "A solute's segregation to high-angle grain boundaries of a metal", "method": "The DFT code: r²SCAN with PAW at 420 eV and Gaussian smearing of 0.2 eV, extrapolated to none, with spin where the host is Ni, and a starting spin on solutes that may keep one. One solute lies in a cube of 108 atoms, or at one of three high-angle boundaries in a periodic bicrystal of 88 to 100. The learned potential PET-OMat (or PET-MAD, for O and F in Ni) picks up to four sites at each, and DFT relaxes them. The boundaries' widths, the harmonic vibrations and the thermal expansion come from such a potential. White and Coghlan's isotherm combines the sites. Each energy is corrected, from DFT's stress, for the strain that the cell would release if the grain could swell or the boundary widen. The boundary's stiffness is the potential's.", "check_against_measurements": {"summary": "Fourteen pairs, eleven in Cu or Ni and one each in Al, Pt and Nb, were compared with tracer diffusion, Auger spectra, microanalysis and boundary energies (among them Divinski and co-workers' on Ag, Bi, Ge and Ni in Cu), whose methods can differ by 0.3 eV, and by 0.9 for Fe in Cu. The change between two solutes, which was tested only in Cu and Ni, was 0.28 eV off, against 0.46 for predicting no change (in Cu alone, 0.27 against 0.34), with 17 of 18 large changes in the right direction, and our values were on average 0.2 eV too strong, and up to 0.5, or 0.7 for Co in Nb, a metal that isn't offered because one of our boundaries in it is unsound. The measured values were about 0.6 of ours, so the error grows with the strength, and none stronger than −1.1 eV was checked outside Fe. In Fe, which isn't offered, ten pairs did worse than predicting no change (0.55 against 0.35). Six more pairs, whose measurements are probably only bounds, came out 0.2 to 0.7 eV stronger than those, and nothing checks a solute in Ag, the deepest site or the added volume. The clean boundaries' energies, which the reports print, failed a check against hot metals (0.92 J/m² in Cu, against 0.63).", "properties": {"free energy of segregation to the boundaries": {"bar": "missed, with an error in a change of 0.28 eV on the fourteen pairs that we picked after seeing the measurements and before calculating, which is just at the bar and beats the 0.46 of predicting no change, and of 0.47 eV, with 12 of 18 large changes in the right direction, under the rules as first written, where predicting no change gives 0.39", "least_change_taken_as_resolved": "0.55 eV"}}, "failed": {"a clean boundary's energy": "an error in a change of 0.60 in the logarithm, against a bar of 0.30 and 0.50 for predicting no change"}}, "limits": "Three ordered boundaries stand for a polycrystal's. The sites fill independently, so solutes neither attract nor repel one another, beyond their own images 7 to 10 Å away. Whether the solute would dissolve or precipitate isn't tested. A site is set aside if the boundary rebuilds around it and stays so without the solute. In the small cell one grain can slide about 1 Å towards a solute. Such sites are kept, and their number is rough. A solute with no preference comes out near −0.05 eV, since the sites that are counted can make several monolayers. A solute with spin starts from one state in each cell, and no lower one is sought. In test cells of non-magnetic metals, of which only Cu's had a grain boundary, other starts lowered none by more than 0.13 eV, except Co in Au (0.7 eV).", "values": [{"property": "volume that one dissolved atom adds", "value": 11.502, "unit": "Å³"}, {"property": "free energy of segregation to the boundaries", "value": -1.521, "unit": "eV"}, {"property": "segregation energy at the deepest site that was calculated", "value": -1.682, "unit": "eV"}], "free_energy_of_segregation_eV_by_kelvin": {"400": -1.553, "500": -1.531, "600": -1.511, "700": -1.492, "800": -1.476, "900": -1.462}, "report": "Ni is fcc here, with a = 3.478 Å and a bulk modulus of 220 GPa, and is ferromagnetic, with 0.80 µB an atom.\nIn the grain, Ca (in place of one Ni, 12 neighbours at 2.57 Å and the next at 3.46) changes the volume by +11.50 Å³, or +109% of one Ni atom's. The learned potential PET-OMat relaxed that cell, and r²SCAN's forces on it were too small to ask for a further step.\nThe energy to move one Ca from the grain to each site, without vibrations, so that a negative one attracts it. The learned potential PET-OMat picked and first relaxed these sites, and r²SCAN in the DFT code relaxed them further wherever its forces asked for that. A site's number names a place in that clean boundary, and is the same for every solute in this metal. Its count can take in other sites that are nearly alike.\n  Σ5(210) tilt, clean 1.42 J/m² at 0 K:\n    -1.68 eV, counted as 7.4 sites/nm² (in place of one Ni, 0.0 Å from site 3, 12 neighbours at 2.68–2.73 Å and the next at 3.40)\n    -1.66 eV, counted as 7.4 sites/nm² (in place of one Ni, with the grains slid, 15 neighbours at 2.54–3.07 Å and the next at 3.43)\n    -1.61 eV, counted as 7.4 sites/nm² (in place of one Ni, 0.5 Å from site 2, 15 neighbours at 2.54–3.10 Å and the next at 3.40)\n    Sites set aside, since the metal stayed rebuilt in the potential once the solute was gone: 1.\n  Σ9(221) tilt, clean 1.30 J/m² at 0 K:\n    -1.41 eV, counted as 11.0 sites/nm² (in place of one Ni, 0.5 Å from site 2, with like sites only 2.46 Å apart, 13 neighbours at 2.40–3.01 Å and the next at 3.22)\n    -0.81 eV, counted as 11.0 sites/nm² (in place of one Ni, 0.4 Å from site 3, with like sites only 2.46 Å apart, 13 neighbours at 2.50–2.96 Å and the next at 3.56)\n  Σ5(100) twist, clean 1.24 J/m² at 0 K:\n    -1.36 eV, counted as 6.6 sites/nm² (in place of one Ni, 0.0 Å from site 2, 12 neighbours at 2.65–2.69 Å and the next at 3.35)\n    -1.30 eV, counted as 6.6 sites/nm² (in place of one Ni, 0.2 Å from site 4, 12 neighbours at 2.65–2.68 Å and the next at 3.37)\nTo the three boundaries together, at 550 K and a quarter of a monolayer, the free energy of segregation is -1.52 eV. It would be -1.57 without the vibrations and thermal expansion, which are the learned potential's, on the structures that it relaxed.", "cells": [{"cell": "clean grain", "dft_version": "0.2.0", "k_mesh": [6, 6, 6], "energy_eV": -631290.782181443, "stress_GPa": [[-0.0694, 0.0, 0.0], [0.0, -0.0694, -0.0], [0.0, -0.0, -0.0694]], "total_site_moment_bohr_magnetons": 86.29, "start_made_by": "the ideal lattice", "start_angstrom": {"symbols": ["Ni", "Ni", "Ni", "Ni", "Ni", "Ni", "Ni", "Ni", "Ni", "Ni", "Ni", "Ni", "Ni", "Ni", "Ni", "Ni", "Ni", "Ni", "Ni", "Ni", "Ni", "Ni", "Ni", "Ni", "Ni", "Ni", "Ni", "Ni", "Ni", "Ni", "Ni", "Ni", "Ni", "Ni", "Ni", "Ni", "Ni", "Ni", "Ni", "Ni", "Ni", "Ni", "Ni", "Ni", "Ni", "Ni", "Ni", "Ni", "Ni", "Ni", "Ni", "Ni", "Ni", "Ni", "Ni", "Ni", "Ni", "Ni", "Ni", "Ni", "Ni", "Ni", "Ni", "Ni", "Ni", "Ni", "Ni", "Ni", "Ni", "Ni", "Ni", "Ni", "Ni", "Ni", "Ni", "Ni", "Ni", "Ni", "Ni", "Ni", "Ni", "Ni", "Ni", "Ni", "Ni", "Ni", "Ni", "Ni", "Ni", "Ni", "Ni", "Ni", "Ni", "Ni", "Ni", "Ni", "Ni", "Ni", "Ni", "Ni", "Ni", "Ni", "Ni", "Ni", "Ni", "Ni", "Ni", "Ni"], "cell": [[10.4352, 0.0, 0.0], [0.0, 10.4352, 0.0], [0.0, 0.0, 10.4352]], "positions": [[0.0, 0.0, 0.0], [0.0, 1.7392, 1.7392], [1.7392, 0.0, 1.7392], [1.7392, 1.7392, 0.0], [0.0, 0.0, 3.4784], [0.0, 1.7392, 5.2176], [1.7392, 0.0, 5.2176], [1.7392, 1.7392, 3.4784], [0.0, 0.0, 6.9568], [0.0, 1.7392, 8.696], [1.7392, 0.0, 8.696], [1.7392, 1.7392, 6.9568], [0.0, 3.4784, 0.0], [0.0, 5.2176, 1.7392], [1.7392, 3.4784, 1.7392], [1.7392, 5.2176, 0.0], [0.0, 3.4784, 3.4784], [0.0, 5.2176, 5.2176], [1.7392, 3.4784, 5.2176], [1.7392, 5.2176, 3.4784], [0.0, 3.4784, 6.9568], [0.0, 5.2176, 8.696], [1.7392, 3.4784, 8.696], [1.7392, 5.2176, 6.9568], [0.0, 6.9568, 0.0], [0.0, 8.696, 1.7392], [1.7392, 6.9568, 1.7392], [1.7392, 8.696, 0.0], [0.0, 6.9568, 3.4784], [0.0, 8.696, 5.2176], [1.7392, 6.9568, 5.2176], [1.7392, 8.696, 3.4784], [0.0, 6.9568, 6.9568], [0.0, 8.696, 8.696], [1.7392, 6.9568, 8.696], [1.7392, 8.696, 6.9568], [3.4784, 0.0, 0.0], [3.4784, 1.7392, 1.7392], [5.2176, 0.0, 1.7392], [5.2176, 1.7392, 0.0], [3.4784, 0.0, 3.4784], [3.4784, 1.7392, 5.2176], [5.2176, 0.0, 5.2176], [5.2176, 1.7392, 3.4784], [3.4784, 0.0, 6.9568], [3.4784, 1.7392, 8.696], [5.2176, 0.0, 8.696], [5.2176, 1.7392, 6.9568], [3.4784, 3.4784, 0.0], [3.4784, 5.2176, 1.7392], [5.2176, 3.4784, 1.7392], [5.2176, 5.2176, 0.0], [3.4784, 3.4784, 3.4784], [3.4784, 5.2176, 5.2176], [5.2176, 3.4784, 5.2176], [5.2176, 5.2176, 3.4784], [3.4784, 3.4784, 6.9568], [3.4784, 5.2176, 8.696], [5.2176, 3.4784, 8.696], [5.2176, 5.2176, 6.9568], [3.4784, 6.9568, 0.0], [3.4784, 8.696, 1.7392], [5.2176, 6.9568, 1.7392], [5.2176, 8.696, 0.0], [3.4784, 6.9568, 3.4784], [3.4784, 8.696, 5.2176], [5.2176, 6.9568, 5.2176], [5.2176, 8.696, 3.4784], [3.4784, 6.9568, 6.9568], [3.4784, 8.696, 8.696], [5.2176, 6.9568, 8.696], [5.2176, 8.696, 6.9568], [6.9568, 0.0, 0.0], [6.9568, 1.7392, 1.7392], [8.696, 0.0, 1.7392], [8.696, 1.7392, 0.0], [6.9568, 0.0, 3.4784], [6.9568, 1.7392, 5.2176], [8.696, 0.0, 5.2176], [8.696, 1.7392, 3.4784], [6.9568, 0.0, 6.9568], [6.9568, 1.7392, 8.696], [8.696, 0.0, 8.696], [8.696, 1.7392, 6.9568], [6.9568, 3.4784, 0.0], [6.9568, 5.2176, 1.7392], [8.696, 3.4784, 1.7392], [8.696, 5.2176, 0.0], [6.9568, 3.4784, 3.4784], [6.9568, 5.2176, 5.2176], [8.696, 3.4784, 5.2176], [8.696, 5.2176, 3.4784], [6.9568, 3.4784, 6.9568], [6.9568, 5.2176, 8.696], [8.696, 3.4784, 8.696], [8.696, 5.2176, 6.9568], [6.9568, 6.9568, 0.0], [6.9568, 8.696, 1.7392], [8.696, 6.9568, 1.7392], [8.696, 8.696, 0.0], [6.9568, 6.9568, 3.4784], [6.9568, 8.696, 5.2176], [8.696, 6.9568, 5.2176], [8.696, 8.696, 3.4784], [6.9568, 6.9568, 6.9568], [6.9568, 8.696, 8.696], [8.696, 6.9568, 8.696], [8.696, 8.696, 6.9568]]}, "relaxed_by_dft_angstrom": {"symbols": ["Ni", "Ni", "Ni", "Ni", "Ni", "Ni", "Ni", "Ni", "Ni", "Ni", "Ni", "Ni", "Ni", "Ni", "Ni", "Ni", "Ni", "Ni", "Ni", "Ni", "Ni", "Ni", "Ni", "Ni", "Ni", "Ni", "Ni", "Ni", "Ni", "Ni", "Ni", "Ni", "Ni", "Ni", "Ni", "Ni", "Ni", "Ni", "Ni", "Ni", "Ni", "Ni", "Ni", "Ni", "Ni", "Ni", "Ni", "Ni", "Ni", "Ni", "Ni", "Ni", "Ni", "Ni", "Ni", "Ni", "Ni", "Ni", "Ni", "Ni", "Ni", "Ni", "Ni", "Ni", "Ni", "Ni", "Ni", "Ni", "Ni", "Ni", "Ni", "Ni", "Ni", "Ni", "Ni", "Ni", "Ni", "Ni", "Ni", "Ni", "Ni", "Ni", "Ni", "Ni", "Ni", "Ni", "Ni", "Ni", "Ni", "Ni", "Ni", "Ni", "Ni", "Ni", "Ni", "Ni", "Ni", "Ni", "Ni", "Ni", "Ni", "Ni", "Ni", "Ni", "Ni", "Ni", "Ni", "Ni"], "cell": [[10.4352, 0.0, 0.0], [0.0, 10.4352, 0.0], [0.0, 0.0, 10.4352]], "positions": [[-0.0, -0.0, -0.0], [-0.0, 1.7392, 1.7392], [1.7392, -0.0, 1.7392], [1.7392, 1.7392, -0.0], [-0.0, -0.0, 3.4784], [-0.0, 1.7392, 5.2176], [1.7392, -0.0, 5.2176], [1.7392, 1.7392, 3.4784], [-0.0, -0.0, 6.9568], [-0.0, 1.7392, 8.696], [1.7392, -0.0, 8.696], [1.7392, 1.7392, 6.9568], [-0.0, 3.4784, -0.0], [-0.0, 5.2176, 1.7392], [1.7392, 3.4784, 1.7392], [1.7392, 5.2176, -0.0], [-0.0, 3.4784, 3.4784], [-0.0, 5.2176, 5.2176], [1.7392, 3.4784, 5.2176], [1.7392, 5.2176, 3.4784], [-0.0, 3.4784, 6.9568], [-0.0, 5.2176, 8.696], [1.7392, 3.4784, 8.696], [1.7392, 5.2176, 6.9568], [-0.0, 6.9568, -0.0], [-0.0, 8.696, 1.7392], [1.7392, 6.9568, 1.7392], [1.7392, 8.696, -0.0], [-0.0, 6.9568, 3.4784], [-0.0, 8.696, 5.2176], [1.7392, 6.9568, 5.2176], [1.7392, 8.696, 3.4784], [-0.0, 6.9568, 6.9568], [-0.0, 8.696, 8.696], [1.7392, 6.9568, 8.696], [1.7392, 8.696, 6.9568], [3.4784, -0.0, -0.0], [3.4784, 1.7392, 1.7392], [5.2176, -0.0, 1.7392], [5.2176, 1.7392, -0.0], [3.4784, -0.0, 3.4784], [3.4784, 1.7392, 5.2176], [5.2176, -0.0, 5.2176], [5.2176, 1.7392, 3.4784], [3.4784, -0.0, 6.9568], [3.4784, 1.7392, 8.696], [5.2176, -0.0, 8.696], [5.2176, 1.7392, 6.9568], [3.4784, 3.4784, -0.0], [3.4784, 5.2176, 1.7392], [5.2176, 3.4784, 1.7392], [5.2176, 5.2176, -0.0], [3.4784, 3.4784, 3.4784], [3.4784, 5.2176, 5.2176], [5.2176, 3.4784, 5.2176], [5.2176, 5.2176, 3.4784], [3.4784, 3.4784, 6.9568], [3.4784, 5.2176, 8.696], [5.2176, 3.4784, 8.696], [5.2176, 5.2176, 6.9568], [3.4784, 6.9568, -0.0], [3.4784, 8.696, 1.7392], [5.2176, 6.9568, 1.7392], [5.2176, 8.696, -0.0], [3.4784, 6.9568, 3.4784], [3.4784, 8.696, 5.2176], [5.2176, 6.9568, 5.2176], [5.2176, 8.696, 3.4784], [3.4784, 6.9568, 6.9568], [3.4784, 8.696, 8.696], [5.2176, 6.9568, 8.696], [5.2176, 8.696, 6.9568], [6.9568, -0.0, -0.0], [6.9568, 1.7392, 1.7392], [8.696, -0.0, 1.7392], [8.696, 1.7392, -0.0], [6.9568, -0.0, 3.4784], [6.9568, 1.7392, 5.2176], [8.696, -0.0, 5.2176], [8.696, 1.7392, 3.4784], [6.9568, -0.0, 6.9568], [6.9568, 1.7392, 8.696], [8.696, -0.0, 8.696], [8.696, 1.7392, 6.9568], [6.9568, 3.4784, -0.0], [6.9568, 5.2176, 1.7392], [8.696, 3.4784, 1.7392], [8.696, 5.2176, -0.0], [6.9568, 3.4784, 3.4784], [6.9568, 5.2176, 5.2176], [8.696, 3.4784, 5.2176], [8.696, 5.2176, 3.4784], [6.9568, 3.4784, 6.9568], [6.9568, 5.2176, 8.696], [8.696, 3.4784, 8.696], [8.696, 5.2176, 6.9568], [6.9568, 6.9568, -0.0], [6.9568, 8.696, 1.7392], [8.696, 6.9568, 1.7392], [8.696, 8.696, -0.0], [6.9568, 6.9568, 3.4784], [6.9568, 8.696, 5.2176], [8.696, 6.9568, 5.2176], [8.696, 8.696, 3.4784], [6.9568, 6.9568, 6.9568], [6.9568, 8.696, 8.696], [8.696, 6.9568, 8.696], [8.696, 8.696, 6.9568]]}}, {"cell": "grain with one Ca", "site": "in place of one Ni, 12 neighbours at 2.57 Å and the next at 3.46", "energy_from_the_grain_eV": 0.0, "dft_version": "0.2.0", "k_mesh": [6, 6, 6], "energy_eV": -627265.1697435855, "stress_GPa": [[-2.2983, 0.0, 0.0], [0.0, -2.2983, -0.0], [0.0, -0.0, -2.2983]], "total_site_moment_bohr_magnetons": 84.06, "start_made_by": "relaxation in the learned potential PET-OMat", "start_angstrom": {"symbols": ["Ca", "Ni", "Ni", "Ni", "Ni", "Ni", "Ni", "Ni", "Ni", "Ni", "Ni", "Ni", "Ni", "Ni", "Ni", "Ni", "Ni", "Ni", "Ni", "Ni", "Ni", "Ni", "Ni", "Ni", "Ni", "Ni", "Ni", "Ni", "Ni", "Ni", "Ni", "Ni", "Ni", "Ni", "Ni", "Ni", "Ni", "Ni", "Ni", "Ni", "Ni", "Ni", "Ni", "Ni", "Ni", "Ni", "Ni", "Ni", "Ni", "Ni", "Ni", "Ni", "Ni", "Ni", "Ni", "Ni", "Ni", "Ni", "Ni", "Ni", "Ni", "Ni", "Ni", "Ni", "Ni", "Ni", "Ni", "Ni", "Ni", "Ni", "Ni", "Ni", "Ni", "Ni", "Ni", "Ni", "Ni", "Ni", "Ni", "Ni", "Ni", "Ni", "Ni", "Ni", "Ni", "Ni", "Ni", "Ni", "Ni", "Ni", "Ni", "Ni", "Ni", "Ni", "Ni", "Ni", "Ni", "Ni", "Ni", "Ni", "Ni", "Ni", "Ni", "Ni", "Ni", "Ni", "Ni", "Ni"], "cell": [[10.4352, 0.0, 0.0], [0.0, 10.4352, 0.0], [0.0, 0.0, 10.4352]], "positions": [[0.001142, 0.002503, 0.005775], [0.001142, 1.823231, 1.826503], [1.82187, 0.002503, 1.826503], [1.82187, 1.823231, 0.005775], [0.001142, 0.002503, 3.462269], [0.001142, 1.740874, 5.223375], [1.739513, 0.002503, 5.223375], [1.750941, 1.752303, 3.500449], [0.001142, 0.002503, 6.984482], [0.001142, 1.823231, 8.620247], [1.82187, 0.002503, 8.620247], [1.750941, 1.752303, 6.946301], [0.001142, 3.458997, 0.005775], [0.001142, 5.220103, 1.744146], [1.750941, 3.497177, 1.755575], [1.739513, 5.220103, 0.005775], [0.001142, 3.514692, 3.517964], [0.001142, 5.220103, 5.223375], [1.749951, 3.485915, 5.223375], [1.749951, 5.220103, 3.489187], [0.001142, 3.514692, 6.928786], [0.001142, 5.220103, 8.702604], [1.750941, 3.497177, 8.691176], [1.749951, 5.220103, 6.957564], [0.001142, 6.98121, 0.005775], [0.001142, 8.616975, 1.826503], [1.750941, 6.943029, 1.755575], [1.82187, 8.616975, 0.005775], [0.001142, 6.925514, 3.517964], [0.001142, 8.699332, 5.223375], [1.749951, 6.954292, 5.223375], [1.750941, 8.687904, 3.500449], [0.001142, 6.925514, 6.928786], [0.001142, 8.616975, 8.620247], [1.750941, 6.943029, 8.691176], [1.750941, 8.687904, 6.946301], [3.457635, 0.002503, 0.005775], [3.495816, 1.752303, 1.755575], [5.218742, 0.002503, 1.744146], [5.218742, 1.740874, 0.005775], [3.513331, 0.002503, 3.517964], [3.484553, 1.751313, 5.223375], [5.218742, 0.002503, 5.223375], [5.218742, 1.751313, 3.489187], [3.513331, 0.002503, 6.928786], [3.495816, 1.752303, 8.691176], [5.218742, 0.002503, 8.702604], [5.218742, 1.751313, 6.957564], [3.513331, 3.514692, 0.005775], [3.484553, 5.220103, 1.754585], [5.218742, 3.485915, 1.754585], [5.218742, 5.220103, 0.005775], [3.483887, 3.485248, 3.48852], [3.484524, 5.220103, 5.223375], [5.218742, 3.485885, 5.223375], [5.218742, 5.220103, 3.489157], [3.483887, 3.485248, 6.95823], [3.484553, 5.220103, 8.692166], [5.218742, 3.485915, 8.692166], [5.218742, 5.220103, 6.957593], [3.513331, 6.925514, 0.005775], [3.495816, 8.687904, 1.755575], [5.218742, 6.954292, 1.754585], [5.218742, 8.699332, 0.005775], [3.483887, 6.954958, 3.48852], [3.484553, 8.688894, 5.223375], [5.218742, 6.954321, 5.223375], [5.218742, 8.688894, 3.489187], [3.483887, 6.954958, 6.95823], [3.495816, 8.687904, 8.691176], [5.218742, 6.954292, 8.692166], [5.218742, 8.688894, 6.957564], [6.979848, 0.002503, 0.005775], [6.941668, 1.752303, 1.755575], [8.615613, 0.002503, 1.826503], [8.615613, 1.823231, 0.005775], [6.924153, 0.002503, 3.517964], [6.95293, 1.751313, 5.223375], [8.69797, 0.002503, 5.223375], [8.686542, 1.752303, 3.500449], [6.924153, 0.002503, 6.928786], [6.941668, 1.752303, 8.691176], [8.615613, 0.002503, 8.620247], [8.686542, 1.752303, 6.946301], [6.924153, 3.514692, 0.005775], [6.95293, 5.220103, 1.754585], [8.686542, 3.497177, 1.755575], [8.69797, 5.220103, 0.005775], [6.953597, 3.485248, 3.48852], [6.95296, 5.220103, 5.223375], [8.687532, 3.485915, 5.223375], [8.687532, 5.220103, 3.489187], [6.953597, 3.485248, 6.95823], [6.95293, 5.220103, 8.692166], [8.686542, 3.497177, 8.691176], [8.687532, 5.220103, 6.957564], [6.924153, 6.925514, 0.005775], [6.941668, 8.687904, 1.755575], [8.686542, 6.943029, 1.755575], [8.615613, 8.616975, 0.005775], [6.953597, 6.954958, 3.48852], [6.95293, 8.688894, 5.223375], [8.687532, 6.954292, 5.223375], [8.686542, 8.687904, 3.500449], [6.953597, 6.954958, 6.95823], [6.941668, 8.687904, 8.691176], [8.686542, 6.943029, 8.691176], [8.686542, 8.687904, 6.946301]]}, "relaxed_by_dft_angstrom": {"symbols": ["Ca", "Ni", "Ni", "Ni", "Ni", "Ni", "Ni", "Ni", "Ni", "Ni", "Ni", "Ni", "Ni", "Ni", "Ni", "Ni", "Ni", "Ni", "Ni", "Ni", "Ni", "Ni", "Ni", "Ni", "Ni", "Ni", "Ni", "Ni", "Ni", "Ni", "Ni", "Ni", "Ni", "Ni", "Ni", "Ni", "Ni", "Ni", "Ni", "Ni", "Ni", "Ni", "Ni", "Ni", "Ni", "Ni", "Ni", "Ni", "Ni", "Ni", "Ni", "Ni", "Ni", "Ni", "Ni", "Ni", "Ni", "Ni", "Ni", "Ni", "Ni", "Ni", "Ni", "Ni", "Ni", "Ni", "Ni", "Ni", "Ni", "Ni", "Ni", "Ni", "Ni", "Ni", "Ni", "Ni", "Ni", "Ni", "Ni", "Ni", "Ni", "Ni", "Ni", "Ni", "Ni", "Ni", "Ni", "Ni", "Ni", "Ni", "Ni", "Ni", "Ni", "Ni", "Ni", "Ni", "Ni", "Ni", "Ni", "Ni", "Ni", "Ni", "Ni", "Ni", "Ni", "Ni", "Ni", "Ni"], "cell": [[10.4352, 0.0, 0.0], [0.0, 10.4352, 0.0], [0.0, 0.0, 10.4352]], "positions": [[0.001142, 0.002503, 0.005775], [0.001142, 1.823231, 1.826503], [1.82187, 0.002503, 1.826503], [1.82187, 1.823231, 0.005775], [0.001142, 0.002503, 3.462269], [0.001142, 1.740874, 5.223375], [1.739513, 0.002503, 5.223375], [1.750941, 1.752303, 3.500449], [0.001142, 0.002503, 6.984482], [0.001142, 1.823231, 8.620247], [1.82187, 0.002503, 8.620247], [1.750941, 1.752303, 6.946301], [0.001142, 3.458997, 0.005775], [0.001142, 5.220103, 1.744146], [1.750941, 3.497177, 1.755575], [1.739513, 5.220103, 0.005775], [0.001142, 3.514692, 3.517964], [0.001142, 5.220103, 5.223375], [1.749951, 3.485915, 5.223375], [1.749951, 5.220103, 3.489187], [0.001142, 3.514692, 6.928786], [0.001142, 5.220103, 8.702604], [1.750941, 3.497177, 8.691176], [1.749951, 5.220103, 6.957564], [0.001142, 6.98121, 0.005775], [0.001142, 8.616975, 1.826503], [1.750941, 6.943029, 1.755575], [1.82187, 8.616975, 0.005775], [0.001142, 6.925514, 3.517964], [0.001142, 8.699332, 5.223375], [1.749951, 6.954292, 5.223375], [1.750941, 8.687904, 3.500449], [0.001142, 6.925514, 6.928786], [0.001142, 8.616975, 8.620247], [1.750941, 6.943029, 8.691176], [1.750941, 8.687904, 6.946301], [3.457635, 0.002503, 0.005775], [3.495816, 1.752303, 1.755575], [5.218742, 0.002503, 1.744146], [5.218742, 1.740874, 0.005775], [3.513331, 0.002503, 3.517964], [3.484553, 1.751313, 5.223375], [5.218742, 0.002503, 5.223375], [5.218742, 1.751313, 3.489187], [3.513331, 0.002503, 6.928786], [3.495816, 1.752303, 8.691176], [5.218742, 0.002503, 8.702604], [5.218742, 1.751313, 6.957564], [3.513331, 3.514692, 0.005775], [3.484553, 5.220103, 1.754585], [5.218742, 3.485915, 1.754585], [5.218742, 5.220103, 0.005775], [3.483887, 3.485248, 3.48852], [3.484524, 5.220103, 5.223375], [5.218742, 3.485885, 5.223375], [5.218742, 5.220103, 3.489157], [3.483887, 3.485248, 6.95823], [3.484553, 5.220103, 8.692166], [5.218742, 3.485915, 8.692166], [5.218742, 5.220103, 6.957593], [3.513331, 6.925514, 0.005775], [3.495816, 8.687904, 1.755575], [5.218742, 6.954292, 1.754585], [5.218742, 8.699332, 0.005775], [3.483887, 6.954958, 3.48852], [3.484553, 8.688894, 5.223375], [5.218742, 6.954321, 5.223375], [5.218742, 8.688894, 3.489187], [3.483887, 6.954958, 6.95823], [3.495816, 8.687904, 8.691176], [5.218742, 6.954292, 8.692166], [5.218742, 8.688894, 6.957564], [6.979848, 0.002503, 0.005775], [6.941668, 1.752303, 1.755575], [8.615614, 0.002503, 1.826503], [8.615614, 1.823231, 0.005775], [6.924153, 0.002503, 3.517964], [6.95293, 1.751313, 5.223375], [8.697971, 0.002503, 5.223375], [8.686542, 1.752303, 3.500449], [6.924153, 0.002503, 6.928786], [6.941668, 1.752303, 8.691176], [8.615614, 0.002503, 8.620247], [8.686542, 1.752303, 6.946301], [6.924153, 3.514692, 0.005775], [6.95293, 5.220103, 1.754585], [8.686542, 3.497177, 1.755575], [8.697971, 5.220103, 0.005775], [6.953597, 3.485248, 3.48852], [6.95296, 5.220103, 5.223375], [8.687532, 3.485915, 5.223375], [8.687532, 5.220103, 3.489187], [6.953597, 3.485248, 6.95823], [6.95293, 5.220103, 8.692166], [8.686542, 3.497177, 8.691176], [8.687532, 5.220103, 6.957564], [6.924153, 6.925514, 0.005775], [6.941668, 8.687904, 1.755575], [8.686542, 6.943029, 1.755575], [8.615614, 8.616975, 0.005775], [6.953597, 6.954958, 3.48852], [6.95293, 8.688894, 5.223375], [8.687532, 6.954292, 5.223375], [8.686542, 8.687904, 3.500449], [6.953597, 6.954958, 6.95823], [6.941668, 8.687904, 8.691176], [8.686542, 6.943029, 8.691176], [8.686542, 8.687904, 6.946301]]}}, {"cell": "clean Σ5(210) tilt boundary", "dft_version": "0.2.0", "k_mesh": [5, 4, 2], "energy_eV": -514375.4687607335, "stress_GPa": [[2.1371, 0.0001, -0.1348], [0.0001, 3.2277, -0.0637], [-0.1348, -0.0637, -0.5934]], "total_site_moment_bohr_magnetons": 72.12, "start_made_by": "relaxation in the learned potential PET-OMat", "start_angstrom": {"symbols": ["Ni", "Ni", "Ni", "Ni", "Ni", "Ni", "Ni", "Ni", "Ni", "Ni", "Ni", "Ni", "Ni", "Ni", "Ni", "Ni", "Ni", "Ni", "Ni", "Ni", "Ni", "Ni", "Ni", "Ni", "Ni", "Ni", "Ni", "Ni", "Ni", "Ni", "Ni", "Ni", "Ni", "Ni", "Ni", "Ni", "Ni", "Ni", "Ni", "Ni", "Ni", "Ni", "Ni", "Ni", "Ni", "Ni", "Ni", "Ni", "Ni", "Ni", "Ni", "Ni", "Ni", "Ni", "Ni", "Ni", "Ni", "Ni", "Ni", "Ni", "Ni", "Ni", "Ni", "Ni", "Ni", "Ni", "Ni", "Ni", "Ni", "Ni", "Ni", "Ni", "Ni", "Ni", "Ni", "Ni", "Ni", "Ni", "Ni", "Ni", "Ni", "Ni", "Ni", "Ni", "Ni", "Ni", "Ni", "Ni"], "cell": [[6.9568, 0.0, 0.0], [0.0, 7.777939, -0.0], [-0.028987, 1.490772, 17.769768]], "positions": [[1.725689, 1.976491, 14.00694], [3.465594, 3.524766, 14.529342], [1.725414, 5.067471, 15.390601], [1.724205, 2.766764, 16.230009], [3.46329, 4.294978, 16.908952], [6.940482, 1.99427, 17.748361], [1.750888, 2.046204, 0.839851], [3.490792, 3.594479, 1.362253], [3.485547, 1.214253, 2.464736], [1.741833, 2.018969, 4.109696], [1.741341, 7.460923, 3.548519], [6.948535, 8.245686, 12.904457], [1.735941, 1.999016, 11.820674], [3.474649, 3.552001, 11.259497], [3.475516, 1.204352, 10.425096], [1.737266, 2.798121, 9.601908], [1.737673, 8.230225, 8.861344], [3.477462, 2.002513, 8.084547], [1.73902, 3.568457, 7.284646], [1.739609, 1.229714, 6.507849], [3.479215, 2.772849, 5.767285], [3.480165, 0.477648, 4.944097], [3.464889, 5.86546, 14.00694], [5.204794, 7.413736, 14.529342], [3.464614, 8.956441, 15.390601], [3.463405, 6.655733, 16.230009], [5.20249, 8.183947, 16.908952], [1.722882, 5.88324, 17.748361], [3.490088, 5.935173, 0.839851], [5.229992, 7.483448, 1.362253], [5.224747, 5.103223, 2.464736], [3.481033, 5.907939, 4.109696], [3.480541, 3.571954, 3.548519], [1.730935, 4.356716, 12.904457], [3.475141, 5.887986, 11.820674], [5.213849, 7.44097, 11.259497], [5.214716, 5.093322, 10.425096], [3.476466, 6.68709, 9.601908], [3.476873, 4.341256, 8.861344], [5.216662, 5.891482, 8.084547], [3.47822, 7.457426, 7.284646], [3.478809, 5.118683, 6.507849], [5.218415, 6.661819, 5.767285], [5.219365, 4.366617, 4.944097], [5.204089, 1.976491, 14.00694], [6.943994, 3.524766, 14.529342], [5.203814, 5.067471, 15.390601], [5.202605, 2.766764, 16.230009], [6.94169, 4.294978, 16.908952], [3.462082, 1.99427, 17.748361], [5.229288, 2.046204, 0.839851], [6.969192, 3.594479, 1.362253], [6.963947, 1.214253, 2.464736], [5.220233, 2.018969, 4.109696], [5.219741, 7.460923, 3.548519], [3.470135, 8.245686, 12.904457], [5.214341, 1.999016, 11.820674], [6.953049, 3.552001, 11.259497], [6.953916, 1.204352, 10.425096], [5.215666, 2.798121, 9.601908], [5.216073, 8.230225, 8.861344], [6.955862, 2.002513, 8.084547], [5.21742, 3.568457, 7.284646], [5.218009, 1.229714, 6.507849], [6.957615, 2.772849, 5.767285], [6.958565, 0.477648, 4.944097], [6.943289, 5.86546, 14.00694], [1.726394, 7.413736, 14.529342], [6.943014, 8.956441, 15.390601], [6.941805, 6.655733, 16.230009], [1.72409, 8.183947, 16.908952], [5.201282, 5.88324, 17.748361], [6.968488, 5.935173, 0.839851], [1.751592, 7.483448, 1.362253], [1.746347, 5.103223, 2.464736], [6.959433, 5.907939, 4.109696], [6.958941, 3.571954, 3.548519], [5.209335, 4.356716, 12.904457], [6.953541, 5.887986, 11.820674], [1.735449, 7.44097, 11.259497], [1.736316, 5.093322, 10.425096], [6.954866, 6.68709, 9.601908], [6.955273, 4.341256, 8.861344], [1.738262, 5.891482, 8.084547], [6.95662, 7.457426, 7.284646], [6.957209, 5.118683, 6.507849], [1.740015, 6.661819, 5.767285], [1.740965, 4.366617, 4.944097]]}, "relaxed_by_dft_angstrom": {"symbols": ["Ni", "Ni", "Ni", "Ni", "Ni", "Ni", "Ni", "Ni", "Ni", "Ni", "Ni", "Ni", "Ni", "Ni", "Ni", "Ni", "Ni", "Ni", "Ni", "Ni", "Ni", "Ni", "Ni", "Ni", "Ni", "Ni", "Ni", "Ni", "Ni", "Ni", "Ni", "Ni", "Ni", "Ni", "Ni", "Ni", "Ni", "Ni", "Ni", "Ni", "Ni", "Ni", "Ni", "Ni", "Ni", "Ni", "Ni", "Ni", "Ni", "Ni", "Ni", "Ni", "Ni", "Ni", "Ni", "Ni", "Ni", "Ni", "Ni", "Ni", "Ni", "Ni", "Ni", "Ni", "Ni", "Ni", "Ni", "Ni", "Ni", "Ni", "Ni", "Ni", "Ni", "Ni", "Ni", "Ni", "Ni", "Ni", "Ni", "Ni", "Ni", "Ni", "Ni", "Ni", "Ni", "Ni", "Ni", "Ni"], "cell": [[6.9568, 0.0, 0.0], [0.0, 7.777939, 0.0], [-0.028987, 1.490772, 17.769768]], "positions": [[1.725985, 1.972552, 14.000252], [3.465675, 3.532944, 14.53777], [1.725301, 5.07047, 15.395501], [1.724402, 2.764962, 16.223142], [3.463093, 4.296779, 16.915819], [6.940594, 1.991271, 17.74346], [1.750807, 2.038026, 0.831423], [3.490496, 3.598417, 1.368941], [3.485881, 1.221099, 2.466996], [1.742325, 2.009432, 4.12137], [1.741879, 7.462393, 3.549347], [6.948201, 8.238841, 12.902197], [1.735403, 1.997546, 11.819846], [3.474157, 3.561537, 11.247823], [3.475233, 1.210341, 10.416541], [1.736974, 2.797215, 9.600503], [1.737571, 8.229402, 8.856808], [3.477402, 2.004237, 8.085435], [1.739079, 3.566733, 7.283758], [1.739711, 1.230537, 6.512385], [3.479508, 2.773755, 5.76869], [3.480449, 0.471659, 4.952652], [3.465185, 5.861522, 14.000252], [5.204875, 7.421913, 14.53777], [3.464501, 8.95944, 15.395501], [3.463602, 6.653932, 16.223142], [5.202293, 8.185749, 16.915819], [1.722994, 5.880241, 17.74346], [3.490007, 5.926995, 0.831423], [5.229696, 7.487387, 1.368941], [5.225081, 5.110068, 2.466996], [3.481525, 5.898402, 4.12137], [3.481079, 3.573424, 3.549347], [1.730601, 4.349871, 12.902197], [3.474603, 5.886515, 11.819846], [5.213357, 7.450507, 11.247823], [5.214433, 5.09931, 10.416541], [3.476174, 6.686184, 9.600503], [3.476771, 4.340433, 8.856808], [5.216602, 5.893207, 8.085435], [3.478279, 7.455702, 7.283758], [3.478911, 5.119506, 6.512385], [5.218708, 6.662724, 5.76869], [5.219649, 4.360629, 4.952652], [5.204385, 1.972552, 14.000252], [6.944075, 3.532944, 14.53777], [5.203701, 5.07047, 15.395501], [5.202802, 2.764962, 16.223142], [6.941493, 4.296779, 16.915819], [3.462194, 1.991271, 17.74346], [5.229207, 2.038026, 0.831423], [6.968896, 3.598417, 1.368941], [6.964281, 1.221099, 2.466996], [5.220725, 2.009432, 4.12137], [5.220279, 7.462393, 3.549347], [3.469801, 8.238841, 12.902197], [5.213803, 1.997546, 11.819846], [6.952557, 3.561537, 11.247823], [6.953633, 1.210341, 10.416541], [5.215374, 2.797215, 9.600503], [5.215971, 8.229402, 8.856808], [6.955802, 2.004237, 8.085435], [5.217479, 3.566733, 7.283758], [5.218111, 1.230537, 6.512385], [6.957908, 2.773755, 5.76869], [6.958849, 0.471659, 4.952652], [6.943585, 5.861522, 14.000252], [1.726475, 7.421913, 14.53777], [6.942901, 8.95944, 15.395501], [6.942002, 6.653932, 16.223142], [1.723893, 8.185749, 16.915819], [5.201394, 5.880241, 17.74346], [6.968407, 5.926995, 0.831423], [1.751296, 7.487387, 1.368941], [1.746681, 5.110068, 2.466996], [6.959925, 5.898402, 4.12137], [6.959479, 3.573424, 3.549347], [5.209001, 4.349871, 12.902197], [6.953003, 5.886515, 11.819846], [1.734957, 7.450507, 11.247823], [1.736033, 5.09931, 10.416541], [6.954574, 6.686184, 9.600503], [6.955171, 4.340433, 8.856808], [1.738202, 5.893207, 8.085435], [6.956679, 7.455702, 7.283758], [6.957311, 5.119506, 6.512385], [1.740308, 6.662724, 5.76869], [1.741249, 4.360629, 4.952652]]}}, {"cell": "Σ5(210) tilt boundary with one Ca", "site": "in place of one Ni, 0.0 Å from site 3, 12 neighbours at 2.68–2.73 Å and the next at 3.40", "energy_from_the_grain_eV": -1.682, "dft_version": "0.2.0", "k_mesh": [5, 4, 2], "energy_eV": -510351.5106530655, "stress_GPa": [[-0.2117, -0.0002, -0.1374], [-0.0002, 0.9629, -0.0647], [-0.1374, -0.0647, -3.7636]], "total_site_moment_bohr_magnetons": 69.52, "start_made_by": "relaxation in the learned potential PET-OMat", "start_angstrom": {"symbols": ["Ni", "Ni", "Ni", "Ni", "Ni", "Ni", "Ni", "Ni", "Ni", "Ni", "Ni", "Ni", "Ni", "Ni", "Ni", "Ni", "Ni", "Ni", "Ni", "Ni", "Ni", "Ni", "Ni", "Ni", "Ni", "Ni", "Ni", "Ni", "Ni", "Ni", "Ni", "Ni", "Ni", "Ni", "Ni", "Ni", "Ni", "Ni", "Ni", "Ni", "Ni", "Ni", "Ni", "Ni", "Ni", "Ni", "Ni", "Ni", "Ni", "Ni", "Ni", "Ni", "Ni", "Ni", "Ni", "Ca", "Ni", "Ni", "Ni", "Ni", "Ni", "Ni", "Ni", "Ni", "Ni", "Ni", "Ni", "Ni", "Ni", "Ni", "Ni", "Ni", "Ni", "Ni", "Ni", "Ni", "Ni", "Ni", "Ni", "Ni", "Ni", "Ni", "Ni", "Ni", "Ni", "Ni", "Ni", "Ni"], "cell": [[6.9568, 0.0, 0.0], [0.0, 7.777939, 0.0], [-0.028987, 1.490772, 17.769768]], "positions": [[1.59549, 2.014843, 14.04482], [3.466062, 3.455198, 14.535887], [1.725033, 5.06097, 15.430249], [1.725322, 2.773928, 16.280635], [3.463847, 4.305604, 16.93449], [6.941355, 2.010643, 17.803964], [1.746238, 2.062775, 0.881938], [3.49072, 3.609318, 1.383147], [3.485835, 1.234565, 2.494353], [1.741531, 2.023645, 4.108433], [1.742025, 7.469642, 3.572741], [6.947278, 8.192125, 12.913036], [1.592547, 2.030102, 11.794352], [3.47353, 3.466795, 11.26867], [3.475996, 1.243006, 10.318476], [1.738825, 2.788667, 9.561822], [1.74256, 8.22903, 8.790366], [3.477286, 2.01538, 8.024497], [1.740946, 3.568945, 7.257344], [1.739023, 1.235972, 6.478617], [3.479086, 2.781859, 5.745836], [3.479973, 0.480552, 4.950415], [3.465538, 5.767777, 14.037072], [5.266144, 7.409883, 14.713822], [3.464577, 9.011122, 15.510242], [3.464399, 6.669698, 16.231062], [5.194632, 8.198501, 16.996113], [1.736087, 5.889967, 17.773304], [3.490573, 5.943765, 0.870075], [5.228411, 7.512953, 1.4118], [5.219454, 5.11869, 2.483569], [3.480972, 5.908527, 4.123102], [3.480225, 3.590131, 3.55212], [1.712819, 4.329899, 12.909411], [3.473758, 5.773875, 11.79296], [5.275522, 7.429405, 11.089375], [5.210798, 5.075893, 10.392624], [3.475931, 6.68628, 9.602915], [3.476427, 4.329921, 8.845655], [5.203814, 5.883326, 8.06656], [3.477983, 7.451602, 7.263905], [3.478518, 5.118155, 6.499264], [5.216775, 6.661565, 5.766686], [5.22102, 4.370563, 4.944174], [5.336383, 2.01571, 14.045256], [6.944746, 3.607231, 14.624872], [5.204952, 5.060623, 15.430452], [5.203397, 2.773903, 16.280838], [6.942243, 4.298783, 16.971823], [3.462855, 2.032222, 17.821717], [5.234481, 2.062982, 0.882189], [6.969317, 3.632585, 1.386388], [6.964539, 1.231309, 2.491861], [5.220891, 2.023654, 4.10811], [5.218026, 7.46964, 3.572756], [3.46938, 8.252638, 12.907884], [5.354091, 2.030577, 11.794481], [6.952442, 3.625119, 11.166685], [6.953026, 1.199318, 10.316946], [5.212937, 2.78895, 9.561788], [5.210737, 8.228875, 8.790451], [6.955598, 2.006131, 8.039706], [5.215062, 3.568851, 7.25722], [5.218235, 1.236103, 6.478469], [6.957745, 2.781422, 5.75121], [6.958401, 0.480369, 4.947313], [6.943409, 5.883007, 14.014697], [1.664864, 7.410171, 14.713008], [6.943144, 8.963681, 15.509886], [6.942915, 6.632522, 16.312674], [1.732693, 8.198558, 16.996147], [5.189743, 5.889813, 17.773148], [6.968537, 5.950771, 0.886347], [1.753325, 7.512686, 1.411827], [1.752362, 5.11937, 2.483428], [6.959413, 5.908841, 4.114544], [6.958575, 3.585031, 3.551734], [5.226573, 4.329653, 12.909669], [6.952869, 5.895222, 11.814907], [1.672813, 7.429088, 11.087919], [1.739495, 5.075695, 10.392259], [6.954076, 6.642408, 9.526531], [6.955101, 4.328051, 8.809499], [1.750309, 5.883642, 8.066497], [6.956315, 7.455004, 7.252831], [6.956936, 5.122819, 6.495236], [1.741331, 6.661615, 5.76665], [1.739043, 4.370641, 4.944094]]}, "relaxed_by_dft_angstrom": {"symbols": ["Ni", "Ni", "Ni", "Ni", "Ni", "Ni", "Ni", "Ni", "Ni", "Ni", "Ni", "Ni", "Ni", "Ni", "Ni", "Ni", "Ni", "Ni", "Ni", "Ni", "Ni", "Ni", "Ni", "Ni", "Ni", "Ni", "Ni", "Ni", "Ni", "Ni", "Ni", "Ni", "Ni", "Ni", "Ni", "Ni", "Ni", "Ni", "Ni", "Ni", "Ni", "Ni", "Ni", "Ni", "Ni", "Ni", "Ni", "Ni", "Ni", "Ni", "Ni", "Ni", "Ni", "Ni", "Ni", "Ca", "Ni", "Ni", "Ni", "Ni", "Ni", "Ni", "Ni", "Ni", "Ni", "Ni", "Ni", "Ni", "Ni", "Ni", "Ni", "Ni", "Ni", "Ni", "Ni", "Ni", "Ni", "Ni", "Ni", "Ni", "Ni", "Ni", "Ni", "Ni", "Ni", "Ni", "Ni", "Ni"], "cell": [[6.9568, 0.0, 0.0], [0.0, 7.777939, 0.0], [-0.028987, 1.490772, 17.769768]], "positions": [[1.596557, 2.021276, 14.04496], [3.465864, 3.454247, 14.541692], [1.726225, 5.06708, 15.432281], [1.726045, 2.777912, 16.280373], [3.463317, 4.305738, 16.935592], [6.940644, 2.011297, 17.79923], [1.747773, 2.059498, 0.882863], [3.490706, 3.60682, 1.385298], [3.485814, 1.230613, 2.49244], [1.741868, 2.02424, 4.10825], [1.742488, 7.470376, 3.570211], [6.948236, 8.203824, 12.912057], [1.599612, 2.034862, 11.794577], [3.474016, 3.466782, 11.260079], [3.475559, 1.241319, 10.32399], [1.740136, 2.791974, 9.562723], [1.741515, 8.229648, 8.79506], [3.477421, 2.014241, 8.025231], [1.740771, 3.568804, 7.257052], [1.738433, 1.235834, 6.480555], [3.479404, 2.7811, 5.745923], [3.480205, 0.481727, 4.948545], [3.465437, 5.766357, 14.040015], [5.268162, 7.401849, 14.716054], [3.464118, 9.010681, 15.505553], [3.463804, 6.672022, 16.235025], [5.196376, 8.19923, 16.990955], [1.735108, 5.890216, 17.777233], [3.490095, 5.94259, 0.870783], [5.229579, 7.508429, 1.409154], [5.218748, 5.115472, 2.484039], [3.481341, 5.909276, 4.12052], [3.480943, 3.589604, 3.554461], [1.709042, 4.328871, 12.90948], [3.474261, 5.77091, 11.791557], [5.275173, 7.419986, 11.086942], [5.210553, 5.079562, 10.391936], [3.475954, 6.686767, 9.600134], [3.476548, 4.330164, 8.842487], [5.204051, 5.884079, 8.064104], [3.478012, 7.453248, 7.264636], [3.478656, 5.119523, 6.496176], [5.216578, 6.66301, 5.76426], [5.221731, 4.372067, 4.943285], [5.335327, 2.022189, 14.044899], [6.944391, 3.603406, 14.629255], [5.203074, 5.066631, 15.432212], [5.20124, 2.777712, 16.280359], [6.941599, 4.304194, 16.970216], [3.46211, 2.028231, 17.8203], [5.232261, 2.059508, 0.882593], [6.968931, 3.625136, 1.389416], [6.964266, 1.230525, 2.48832], [5.221057, 2.024221, 4.108335], [5.219037, 7.470361, 3.570261], [3.46983, 8.24973, 12.910393], [5.348047, 2.033916, 11.794535], [6.952301, 3.617423, 11.164984], [6.95354, 1.196966, 10.330638], [5.211984, 2.792096, 9.562803], [5.211919, 8.229481, 8.795189], [6.955659, 2.006082, 8.046185], [5.215462, 3.568811, 7.257045], [5.21911, 1.235742, 6.480622], [6.957719, 2.781037, 5.753801], [6.95863, 0.482323, 4.945012], [6.943555, 5.88238, 14.016156], [1.662538, 7.402106, 14.715095], [6.943029, 8.963495, 15.500122], [6.942176, 6.637406, 16.316012], [1.729839, 8.19906, 16.990859], [5.189513, 5.890333, 17.777184], [6.96835, 5.947375, 0.888283], [1.751608, 7.508288, 1.409097], [1.752916, 5.115498, 2.483909], [6.959801, 5.910613, 4.111107], [6.959267, 3.584788, 3.554834], [5.230647, 4.328846, 12.909212], [6.953085, 5.894292, 11.815107], [1.673931, 7.41968, 11.085784], [1.739557, 5.079114, 10.39187], [6.954274, 6.647133, 9.525167], [6.954999, 4.33375, 8.811002], [1.750331, 5.884086, 8.064122], [6.956545, 7.455536, 7.251528], [6.957156, 5.122691, 6.492802], [1.741941, 6.663034, 5.764207], [1.738781, 4.371996, 4.943237]]}}, {"cell": "Σ5(210) tilt boundary with one Ca", "site": "in place of one Ni, with the grains slid, 15 neighbours at 2.54–3.07 Å and the next at 3.43", "energy_from_the_grain_eV": -1.661, "dft_version": "0.2.0", "k_mesh": [5, 4, 2], "energy_eV": -510351.5639750309, "stress_GPa": [[-0.2869, 0.0037, -0.1406], [0.0037, 0.2995, 0.5771], [-0.1406, 0.5771, -2.3563]], "total_site_moment_bohr_magnetons": 69.65, "start_made_by": "relaxation in the learned potential PET-OMat", "start_angstrom": {"symbols": ["Ni", "Ni", "Ni", "Ni", "Ni", "Ni", "Ni", "Ni", "Ni", "Ni", "Ni", "Ni", "Ni", "Ni", "Ni", "Ni", "Ni", "Ni", "Ni", "Ni", "Ni", "Ni", "Ni", "Ni", "Ni", "Ni", "Ni", "Ni", "Ni", "Ni", "Ni", "Ni", "Ni", "Ni", "Ni", "Ni", "Ni", "Ni", "Ni", "Ni", "Ni", "Ni", "Ni", "Ni", "Ni", "Ni", "Ni", "Ni", "Ca", "Ni", "Ni", "Ni", "Ni", "Ni", "Ni", "Ni", "Ni", "Ni", "Ni", "Ni", "Ni", "Ni", "Ni", "Ni", "Ni", "Ni", "Ni", "Ni", "Ni", "Ni", "Ni", "Ni", "Ni", "Ni", "Ni", "Ni", "Ni", "Ni", "Ni", "Ni", "Ni", "Ni", "Ni", "Ni", "Ni", "Ni", "Ni", "Ni"], "cell": [[6.9568, 0.0, 0.0], [0.0, 7.777939, 0.0], [-0.028987, 1.490772, 17.769768]], "positions": [[1.741315, 1.979776, 14.293453], [3.470905, 3.498126, 13.601432], [1.883214, 4.414622, 15.192274], [1.928301, 1.544709, 16.464066], [3.459267, 3.305834, 16.944954], [6.939307, 0.841141, 17.8332], [1.768516, 0.985989, 0.893257], [3.488403, 2.533756, 1.587227], [3.488007, 0.255676, 2.495498], [1.741476, 1.778722, 3.278114], [1.7282, 7.234093, 3.830299], [6.949598, 8.936015, 12.874014], [1.730413, 2.726247, 12.023972], [3.472382, 4.289264, 11.243217], [3.472856, 1.936706, 10.507411], [1.734784, 3.49289, 9.70495], [1.734767, 8.931401, 8.929086], [3.474717, 2.690434, 8.201022], [1.738483, 4.278863, 7.375881], [1.734981, 1.9297, 6.533849], [3.476284, 3.478217, 5.996248], [3.480973, 1.037942, 4.922731], [3.470055, 5.87957, 14.186331], [5.242147, 7.402069, 13.67429], [3.46617, 7.984929, 15.281648], [3.462159, 5.650572, 16.446074], [5.161376, 7.130896, 17.047262], [1.731577, 4.833101, 17.847549], [3.489121, 4.883681, 0.950598], [5.258796, 6.416553, 1.639668], [5.229024, 4.126277, 2.451876], [3.486717, 5.676255, 3.318207], [3.487961, 3.328819, 3.815908], [1.730467, 5.04196, 12.797202], [3.471863, 6.635931, 11.994339], [5.217464, 8.179302, 11.272711], [5.213237, 5.835908, 10.480681], [3.473754, 7.390111, 9.701485], [3.474463, 5.044042, 8.917677], [5.213272, 6.582691, 8.192418], [3.475907, 8.17216, 7.377434], [3.476803, 5.817399, 6.525873], [5.212939, 7.377387, 6.001186], [5.215729, 4.912772, 4.924194], [5.201216, 1.979634, 14.292681], [6.949709, 3.516711, 13.620485], [5.050716, 4.416525, 15.19596], [4.995805, 1.549102, 16.463546], [6.94377, 3.180201, 16.493503], [3.461104, 0.881383, 18.006761], [5.209253, 0.986412, 0.893423], [6.966952, 2.527082, 1.585564], [6.96658, 0.253155, 2.4032], [5.232477, 1.778875, 3.27849], [5.247496, 7.234117, 3.830271], [3.471099, 8.904732, 12.859646], [5.212862, 2.726404, 12.023949], [6.950543, 4.291953, 11.237968], [6.951256, 1.938521, 10.50353], [5.212413, 3.492863, 9.704873], [5.213983, 8.931447, 8.929028], [6.953144, 2.691079, 8.199146], [5.213348, 4.278781, 7.375904], [5.21842, 1.929634, 6.533596], [6.954662, 3.485746, 5.998653], [6.959836, 1.0297, 4.916598], [6.949735, 5.796946, 14.240682], [1.69849, 7.402307, 13.673597], [6.944369, 8.132233, 15.364062], [6.938223, 5.793254, 16.434829], [1.760058, 7.128632, 17.047039], [5.190182, 4.831531, 17.846872], [6.966935, 4.843414, 0.936162], [1.718183, 6.416338, 1.639445], [1.747307, 4.126242, 2.451832], [6.965151, 5.660526, 3.326295], [6.966433, 3.323196, 3.825674], [5.211993, 5.041712, 12.798478], [6.949791, 6.629961, 12.016397], [1.726952, 8.179191, 11.272604], [1.73273, 5.835998, 10.480418], [6.951999, 7.386551, 9.706029], [6.952824, 5.044062, 8.913666], [1.736281, 6.582659, 8.1924], [6.954262, 8.16899, 7.378636], [6.95503, 5.82016, 6.523718], [1.739441, 7.377348, 6.001478], [1.746816, 4.912779, 4.924207]]}, "relaxed_by_dft_angstrom": {"symbols": ["Ni", "Ni", "Ni", "Ni", "Ni", "Ni", "Ni", "Ni", "Ni", "Ni", "Ni", "Ni", "Ni", "Ni", "Ni", "Ni", "Ni", "Ni", "Ni", "Ni", "Ni", "Ni", "Ni", "Ni", "Ni", "Ni", "Ni", "Ni", "Ni", "Ni", "Ni", "Ni", "Ni", "Ni", "Ni", "Ni", "Ni", "Ni", "Ni", "Ni", "Ni", "Ni", "Ni", "Ni", "Ni", "Ni", "Ni", "Ni", "Ca", "Ni", "Ni", "Ni", "Ni", "Ni", "Ni", "Ni", "Ni", "Ni", "Ni", "Ni", "Ni", "Ni", "Ni", "Ni", "Ni", "Ni", "Ni", "Ni", "Ni", "Ni", "Ni", "Ni", "Ni", "Ni", "Ni", "Ni", "Ni", "Ni", "Ni", "Ni", "Ni", "Ni", "Ni", "Ni", "Ni", "Ni", "Ni", "Ni"], "cell": [[6.9568, 0.0, 0.0], [0.0, 7.777939, 0.0], [-0.028987, 1.490772, 17.769768]], "positions": [[1.739811, 1.966549, 14.295281], [3.470332, 3.483774, 13.584102], [1.896278, 4.391485, 15.173964], [1.929928, 1.562119, 16.464957], [3.461431, 3.317278, 16.956714], [6.939096, 0.851963, 17.848202], [1.771833, 0.996959, 0.905619], [3.48822, 2.540722, 1.587348], [3.487415, 0.248267, 2.487029], [1.741473, 1.789166, 3.260458], [1.726686, 7.241359, 3.833657], [6.949158, 8.943844, 12.863646], [1.730637, 2.726143, 12.02258], [3.472594, 4.275704, 11.257062], [3.473065, 1.929371, 10.516572], [1.73494, 3.491216, 9.707232], [1.735181, 8.932543, 8.940774], [3.475238, 2.689448, 8.201195], [1.737961, 4.272018, 7.384257], [1.738476, 1.911338, 6.542861], [3.477213, 3.476327, 5.995406], [3.481205, 1.044242, 4.913204], [3.469286, 5.880545, 14.192648], [5.243727, 7.39291, 13.651674], [3.465654, 7.974277, 15.272768], [3.462151, 5.648934, 16.451165], [5.157995, 7.148566, 17.0339], [1.730986, 4.851573, 17.859843], [3.488866, 4.902884, 0.948874], [5.256244, 6.416572, 1.6347], [5.226252, 4.122264, 2.444256], [3.485979, 5.683616, 3.299827], [3.486985, 3.334928, 3.821198], [1.731268, 5.04782, 12.801289], [3.471984, 6.635976, 11.995476], [5.217254, 8.166458, 11.28207], [5.212483, 5.8275, 10.493952], [3.474051, 7.386771, 9.702172], [3.474657, 5.044075, 8.930251], [5.21389, 6.581457, 8.193535], [3.476353, 8.164088, 7.386169], [3.477474, 5.800759, 6.532989], [5.215404, 7.371468, 5.999742], [5.219496, 4.922953, 4.915784], [5.20059, 1.966349, 14.295243], [6.948711, 3.50217, 13.600185], [5.037212, 4.393798, 15.177185], [4.994762, 1.564475, 16.464643], [6.942896, 3.192736, 16.486456], [3.461012, 0.898879, 18.010228], [5.205995, 0.997219, 0.905534], [6.966835, 2.528158, 1.586426], [6.965869, 0.251022, 2.397224], [5.230917, 1.789123, 3.260427], [5.247057, 7.241173, 3.833849], [3.470831, 8.913467, 12.854963], [5.21302, 2.726241, 12.022695], [6.950838, 4.281189, 11.250653], [6.951475, 1.932286, 10.514705], [5.213025, 3.49117, 9.707232], [5.214105, 8.932546, 8.940792], [6.953634, 2.68948, 8.201899], [5.214783, 4.271995, 7.38431], [5.216349, 1.911324, 6.54282], [6.955594, 3.472652, 5.999623], [6.960038, 1.046138, 4.907911], [6.94863, 5.787611, 14.24999], [1.69549, 7.393024, 13.651205], [6.944631, 8.125596, 15.345897], [6.938803, 5.813394, 16.437915], [1.764607, 7.147464, 17.033037], [5.19055, 4.85074, 17.859682], [6.967067, 4.856374, 0.93876], [1.720558, 6.41664, 1.634327], [1.748681, 4.122433, 2.444388], [6.964586, 5.67349, 3.299703], [6.965253, 3.338194, 3.831122], [5.210493, 5.047785, 12.80218], [6.950068, 6.625821, 12.016544], [1.727639, 8.166435, 11.282009], [1.733771, 5.827586, 10.493796], [6.952393, 7.383534, 9.706617], [6.953086, 5.045078, 8.925506], [1.736659, 6.581468, 8.193483], [6.954732, 8.161728, 7.387531], [6.955807, 5.799906, 6.531384], [1.738832, 7.371382, 5.999784], [1.743483, 4.923094, 4.915793]]}}, {"cell": "Σ5(210) tilt boundary with one Ca", "site": "in place of one Ni, 0.5 Å from site 2, 15 neighbours at 2.54–3.10 Å and the next at 3.40", "energy_from_the_grain_eV": -1.606, "dft_version": "0.2.0", "k_mesh": [5, 4, 2], "energy_eV": -510351.5092815666, "stress_GPa": [[-0.2767, -0.0041, -0.137], [-0.0041, 0.2673, -0.6521], [-0.137, -0.6521, -2.3602]], "total_site_moment_bohr_magnetons": 69.62, "start_made_by": "relaxation in the learned potential PET-OMat", "start_angstrom": {"symbols": ["Ni", "Ni", "Ni", "Ni", "Ni", "Ni", "Ni", "Ni", "Ni", "Ni", "Ni", "Ni", "Ni", "Ni", "Ni", "Ni", "Ni", "Ni", "Ni", "Ni", "Ni", "Ni", "Ni", "Ni", "Ni", "Ni", "Ni", "Ni", "Ni", "Ni", "Ni", "Ca", "Ni", "Ni", "Ni", "Ni", "Ni", "Ni", "Ni", "Ni", "Ni", "Ni", "Ni", "Ni", "Ni", "Ni", "Ni", "Ni", "Ni", "Ni", "Ni", "Ni", "Ni", "Ni", "Ni", "Ni", "Ni", "Ni", "Ni", "Ni", "Ni", "Ni", "Ni", "Ni", "Ni", "Ni", "Ni", "Ni", "Ni", "Ni", "Ni", "Ni", "Ni", "Ni", "Ni", "Ni", "Ni", "Ni", "Ni", "Ni", "Ni", "Ni", "Ni", "Ni", "Ni", "Ni", "Ni", "Ni"], "cell": [[6.9568, 0.0, 0.0], [0.0, 7.777939, 0.0], [-0.028987, 1.490772, 17.769768]], "positions": [[1.726978, 1.865802, 14.018565], [3.465684, 3.429797, 14.510318], [1.72943, 4.955912, 15.372954], [1.733268, 2.655291, 16.223167], [3.463138, 4.184173, 16.903526], [6.940873, 1.898842, 17.758114], [1.791334, 1.919215, 0.811349], [3.490625, 3.524895, 1.373786], [3.485111, 1.15251, 2.497137], [1.704225, 2.111571, 4.212304], [1.517763, 7.703932, 3.58172], [6.947491, 8.236388, 12.915183], [1.732357, 2.061203, 11.849855], [3.474061, 3.620862, 11.25891], [3.475459, 1.275167, 10.453862], [1.733197, 2.872397, 9.633808], [1.744319, 8.306783, 8.900135], [3.477144, 2.093218, 8.142555], [1.742965, 3.670211, 7.329386], [1.764793, 1.334513, 6.586725], [3.478366, 2.910455, 5.831833], [3.479837, 0.628732, 4.982776], [3.465525, 5.757768, 13.994237], [5.207511, 7.321644, 14.511214], [3.464557, 8.856336, 15.400316], [3.4638, 6.544509, 16.183496], [5.201454, 8.082349, 16.907044], [1.724282, 5.754842, 17.691364], [3.49105, 5.802943, 0.748768], [5.231533, 7.336297, 1.414305], [5.398814, 4.910666, 2.323299], [3.485578, 6.077128, 3.644297], [3.477634, 3.460997, 3.558944], [1.732089, 4.344275, 12.900286], [3.474723, 5.949027, 11.830903], [5.213539, 7.50938, 11.26887], [5.217116, 5.169565, 10.435123], [3.476145, 6.76068, 9.620032], [3.476723, 4.422894, 8.895691], [5.211703, 5.982965, 8.105136], [3.478242, 7.538205, 7.291433], [3.478689, 5.226842, 6.531152], [5.236054, 6.771388, 5.789602], [5.226634, 4.417487, 4.98916], [5.203481, 1.866114, 14.018823], [6.944439, 3.425111, 14.499797], [5.200043, 4.955616, 15.372786], [5.194696, 2.65575, 16.223352], [6.942234, 4.175153, 16.869548], [3.462827, 1.861912, 17.76243], [5.188533, 1.918931, 0.812528], [6.96795, 3.430492, 1.307954], [6.965458, 1.332288, 2.411555], [5.255366, 2.115045, 4.21207], [5.444986, 7.710887, 3.582031], [3.469541, 8.234869, 12.914148], [5.217304, 2.061337, 11.84985], [6.952583, 3.62338, 11.258957], [6.95398, 1.275042, 10.447109], [5.218783, 2.872302, 9.633809], [5.208946, 8.307101, 8.89997], [6.955602, 2.090942, 8.130437], [5.212868, 3.669819, 7.329209], [5.192425, 1.334995, 6.585873], [6.958088, 2.87896, 5.841855], [6.958873, 0.59547, 5.14806], [6.943645, 5.749632, 14.002354], [1.724326, 7.321492, 14.511109], [6.942994, 8.862613, 15.407131], [6.942607, 6.547261, 16.186886], [1.725187, 8.082315, 16.907282], [5.200976, 5.754265, 17.68967], [6.968897, 5.828137, 0.726259], [1.750242, 7.336957, 1.413456], [1.573938, 4.909667, 2.328001], [6.956719, 5.940957, 4.130183], [6.959592, 3.609727, 3.567788], [5.207046, 4.344085, 12.900365], [6.953094, 5.948506, 11.841221], [1.734624, 7.509365, 11.269183], [1.7339, 5.169727, 10.434999], [6.954194, 6.756764, 9.634688], [6.954974, 4.425802, 8.878797], [1.742721, 5.983037, 8.105437], [6.956286, 7.546836, 7.367647], [6.956571, 5.222056, 6.536111], [1.722201, 6.770536, 5.78983], [1.732675, 4.419024, 4.988747]]}, "relaxed_by_dft_angstrom": {"symbols": ["Ni", "Ni", "Ni", "Ni", "Ni", "Ni", "Ni", "Ni", "Ni", "Ni", "Ni", "Ni", "Ni", "Ni", "Ni", "Ni", "Ni", "Ni", "Ni", "Ni", "Ni", "Ni", "Ni", "Ni", "Ni", "Ni", "Ni", "Ni", "Ni", "Ni", "Ni", "Ca", "Ni", "Ni", "Ni", "Ni", "Ni", "Ni", "Ni", "Ni", "Ni", "Ni", "Ni", "Ni", "Ni", "Ni", "Ni", "Ni", "Ni", "Ni", "Ni", "Ni", "Ni", "Ni", "Ni", "Ni", "Ni", "Ni", "Ni", "Ni", "Ni", "Ni", "Ni", "Ni", "Ni", "Ni", "Ni", "Ni", "Ni", "Ni", "Ni", "Ni", "Ni", "Ni", "Ni", "Ni", "Ni", "Ni", "Ni", "Ni", "Ni", "Ni", "Ni", "Ni", "Ni", "Ni", "Ni", "Ni"], "cell": [[6.9568, 0.0, 0.0], [0.0, 7.777939, 0.0], [-0.028987, 1.490772, 17.769768]], "positions": [[1.727125, 1.879264, 14.016517], [3.465628, 3.443142, 14.511042], [1.727787, 4.965618, 15.37595], [1.732454, 2.658521, 16.224318], [3.4628, 4.188844, 16.903459], [6.940589, 1.903176, 17.755999], [1.792329, 1.929915, 0.811927], [3.490706, 3.532525, 1.375551], [3.486684, 1.149933, 2.484969], [1.701996, 2.106066, 4.196077], [1.522571, 7.692628, 3.582307], [6.947729, 8.23359, 12.914458], [1.731182, 2.05239, 11.846718], [3.473989, 3.611179, 11.264663], [3.475151, 1.268861, 10.453675], [1.734993, 2.870583, 9.634021], [1.743401, 8.305705, 8.898015], [3.477317, 2.089546, 8.13933], [1.742094, 3.664825, 7.329571], [1.763362, 1.332308, 6.580784], [3.479172, 2.907412, 5.829717], [3.480181, 0.626573, 4.985404], [3.465246, 5.768576, 13.995988], [5.2054, 7.33396, 14.514691], [3.464495, 8.863257, 15.397328], [3.463374, 6.546654, 16.190344], [5.20046, 8.084782, 16.906074], [1.723055, 5.761604, 17.70111], [3.490573, 5.818828, 0.752113], [5.234165, 7.349495, 1.409771], [5.412191, 4.920059, 2.313138], [3.484184, 6.07194, 3.633648], [3.479635, 3.444538, 3.559226], [1.7299, 4.34303, 12.902157], [3.474817, 5.941685, 11.831834], [5.213383, 7.49941, 11.26912], [5.217313, 5.162471, 10.438502], [3.47601, 6.757079, 9.620605], [3.476553, 4.41874, 8.900435], [5.213069, 5.978579, 8.108921], [3.478153, 7.534848, 7.290667], [3.478746, 5.221839, 6.538746], [5.239597, 6.768691, 5.798322], [5.226081, 4.409686, 4.99124], [5.203534, 1.879226, 14.016493], [6.944113, 3.438518, 14.500763], [5.201238, 4.965549, 15.375718], [5.194457, 2.658531, 16.224179], [6.941576, 4.176052, 16.871948], [3.461938, 1.867591, 17.758994], [5.186973, 1.929769, 0.810878], [6.967676, 3.427877, 1.30794], [6.963715, 1.32707, 2.409067], [5.259461, 2.107033, 4.195119], [5.441258, 7.694821, 3.582747], [3.469406, 8.234214, 12.911697], [5.218196, 2.052479, 11.846742], [6.952428, 3.613125, 11.261852], [6.953521, 1.26963, 10.447522], [5.217072, 2.870593, 9.633997], [5.209704, 8.305694, 8.897879], [6.955617, 2.087869, 8.131039], [5.214065, 3.664757, 7.329713], [5.194193, 1.332308, 6.580309], [6.957719, 2.867403, 5.836068], [6.958941, 0.589205, 5.137457], [6.943736, 5.766084, 14.005205], [1.72581, 7.334029, 14.514729], [6.942916, 8.868202, 15.402713], [6.942086, 6.552104, 16.196138], [1.725643, 8.084697, 16.906302], [5.201192, 5.761696, 17.699968], [6.968963, 5.840829, 0.732497], [1.746905, 7.349305, 1.410003], [1.561516, 4.916532, 2.316755], [6.959153, 5.940695, 4.140324], [6.960008, 3.614612, 3.571907], [5.208983, 4.343176, 12.902066], [6.953083, 5.940336, 11.841146], [1.734639, 7.499321, 11.269216], [1.733103, 5.162424, 10.438641], [6.95441, 6.755986, 9.635625], [6.955101, 4.423669, 8.880523], [1.741425, 5.978534, 8.10888], [6.956449, 7.544578, 7.36697], [6.95702, 5.212618, 6.536589], [1.719193, 6.768556, 5.798114], [1.734455, 4.410685, 4.991054]]}}, {"cell": "clean Σ9(221) tilt boundary", "dft_version": "0.2.0", "k_mesh": [5, 5, 2], "energy_eV": -561138.5082560682, "stress_GPa": [[1.4584, -0.0, 0.0], [-0.0, -0.1694, -0.0], [0.0, -0.0, -0.5328]], "total_site_moment_bohr_magnetons": 76.3, "start_made_by": "relaxation in the learned potential PET-OMat", "start_angstrom": {"symbols": ["Ni", "Ni", "Ni", "Ni", "Ni", "Ni", "Ni", "Ni", "Ni", "Ni", "Ni", "Ni", "Ni", "Ni", "Ni", "Ni", "Ni", "Ni", "Ni", "Ni", "Ni", "Ni", "Ni", "Ni", "Ni", "Ni", "Ni", "Ni", "Ni", "Ni", "Ni", "Ni", "Ni", "Ni", "Ni", "Ni", "Ni", "Ni", "Ni", "Ni", "Ni", "Ni", "Ni", "Ni", "Ni", "Ni", "Ni", "Ni", "Ni", "Ni", "Ni", "Ni", "Ni", "Ni", "Ni", "Ni", "Ni", "Ni", "Ni", "Ni", "Ni", "Ni", "Ni", "Ni", "Ni", "Ni", "Ni", "Ni", "Ni", "Ni", "Ni", "Ni", "Ni", "Ni", "Ni", "Ni", "Ni", "Ni", "Ni", "Ni", "Ni", "Ni", "Ni", "Ni", "Ni", "Ni", "Ni", "Ni", "Ni", "Ni", "Ni", "Ni", "Ni", "Ni", "Ni", "Ni"], "cell": [[7.378801, -0.0, -0.0], [0.0, 7.378801, -0.0], [0.0, 0.0, 19.057389]], "positions": [[3.07473, 4.954453, 14.376013], [4.304531, 1.265053, 15.427289], [3.07473, 3.251976, 15.909833], [4.304531, 5.379614, 16.408877], [3.07473, 7.372618, 17.054974], [4.304531, 2.057032, 17.678856], [3.07473, 4.133414, 18.191449], [4.304531, 6.157367, 18.790021], [0.61513, 0.814702, 0.331964], [1.84493, 2.904012, 0.885254], [0.61513, 4.940148, 1.484586], [1.84493, 6.964101, 2.083158], [0.61513, 1.661682, 2.595752], [1.84493, 3.724896, 3.219634], [0.61513, 5.717901, 3.86573], [1.84493, 0.466738, 4.364774], [1.84493, 6.941376, 13.893469], [3.07473, 1.690213, 13.394425], [1.84493, 3.683218, 12.748328], [3.07473, 5.746432, 12.124446], [1.84493, 0.444014, 11.611853], [3.07473, 2.467966, 11.013281], [1.84493, 4.504102, 10.413949], [3.07473, 6.593412, 9.860659], [1.84493, 1.250748, 9.261327], [3.07473, 3.2747, 8.662755], [1.84493, 5.351082, 8.150161], [3.07473, 0.035496, 7.526279], [1.84493, 2.0285, 6.880183], [3.07473, 4.156139, 6.381139], [1.84493, 6.143061, 5.898594], [3.07473, 2.453661, 4.847318], [5.534331, 4.954453, 14.376013], [6.764131, 1.265053, 15.427289], [5.534331, 3.251976, 15.909833], [6.764131, 5.379614, 16.408877], [5.534331, 7.372618, 17.054974], [6.764131, 2.057032, 17.678856], [5.534331, 4.133414, 18.191449], [6.764131, 6.157367, 18.790021], [3.07473, 0.814702, 0.331964], [4.304531, 2.904012, 0.885254], [3.07473, 4.940148, 1.484586], [4.304531, 6.964101, 2.083158], [3.07473, 1.661682, 2.595752], [4.304531, 3.724896, 3.219634], [3.07473, 5.717901, 3.86573], [4.304531, 0.466738, 4.364774], [4.304531, 6.941376, 13.893469], [5.534331, 1.690213, 13.394425], [4.304531, 3.683218, 12.748328], [5.534331, 5.746432, 12.124446], [4.304531, 0.444014, 11.611853], [5.534331, 2.467966, 11.013281], [4.304531, 4.504102, 10.413949], [5.534331, 6.593412, 9.860659], [4.304531, 1.250748, 9.261327], [5.534331, 3.2747, 8.662755], [4.304531, 5.351082, 8.150161], [5.534331, 0.035496, 7.526279], [4.304531, 2.0285, 6.880183], [5.534331, 4.156139, 6.381139], [4.304531, 6.143061, 5.898594], [5.534331, 2.453661, 4.847318], [0.61513, 4.954453, 14.376013], [1.84493, 1.265053, 15.427289], [0.61513, 3.251976, 15.909833], [1.84493, 5.379614, 16.408877], [0.61513, 7.372618, 17.054974], [1.84493, 2.057032, 17.678856], [0.61513, 4.133414, 18.191449], [1.84493, 6.157367, 18.790021], [5.534331, 0.814702, 0.331964], [6.764131, 2.904012, 0.885254], [5.534331, 4.940148, 1.484586], [6.764131, 6.964101, 2.083158], [5.534331, 1.661682, 2.595752], [6.764131, 3.724896, 3.219634], [5.534331, 5.717901, 3.86573], [6.764131, 0.466738, 4.364774], [6.764131, 6.941376, 13.893469], [0.61513, 1.690213, 13.394425], [6.764131, 3.683218, 12.748328], [0.61513, 5.746432, 12.124446], [6.764131, 0.444014, 11.611853], [0.61513, 2.467966, 11.013281], [6.764131, 4.504102, 10.413949], [0.61513, 6.593412, 9.860659], [6.764131, 1.250748, 9.261327], [0.61513, 3.2747, 8.662755], [6.764131, 5.351082, 8.150161], [0.61513, 0.035496, 7.526279], [6.764131, 2.0285, 6.880183], [0.61513, 4.156139, 6.381139], [6.764131, 6.143061, 5.898594], [0.61513, 2.453661, 4.847318]]}, "relaxed_by_dft_angstrom": {"symbols": ["Ni", "Ni", "Ni", "Ni", "Ni", "Ni", "Ni", "Ni", "Ni", "Ni", "Ni", "Ni", "Ni", "Ni", "Ni", "Ni", "Ni", "Ni", "Ni", "Ni", "Ni", "Ni", "Ni", "Ni", "Ni", "Ni", "Ni", "Ni", "Ni", "Ni", "Ni", "Ni", "Ni", "Ni", "Ni", "Ni", "Ni", "Ni", "Ni", "Ni", "Ni", "Ni", "Ni", "Ni", "Ni", "Ni", "Ni", "Ni", "Ni", "Ni", "Ni", "Ni", "Ni", "Ni", "Ni", "Ni", "Ni", "Ni", "Ni", "Ni", "Ni", "Ni", "Ni", "Ni", "Ni", "Ni", "Ni", "Ni", "Ni", "Ni", "Ni", "Ni", "Ni", "Ni", "Ni", "Ni", "Ni", "Ni", "Ni", "Ni", "Ni", "Ni", "Ni", "Ni", "Ni", "Ni", "Ni", "Ni", "Ni", "Ni", "Ni", "Ni", "Ni", "Ni", "Ni", "Ni"], "cell": [[7.378801, 0.0, 0.0], [0.0, 7.378801, 0.0], [0.0, 0.0, 19.057389]], "positions": [[3.07473, 4.957067, 14.374823], [4.304531, 1.267666, 15.428479], [3.07473, 3.258985, 15.918489], [4.304531, 5.375549, 16.419784], [3.07473, 7.376169, 17.06123], [4.304531, 2.056796, 17.678115], [3.07473, 4.130511, 18.196071], [4.304531, 6.160526, 18.795124], [0.61513, 0.817953, 0.330651], [1.84493, 2.90076, 0.886568], [0.61513, 4.936989, 1.479484], [1.84493, 6.967003, 2.078536], [0.61513, 1.661918, 2.596492], [1.84493, 3.721346, 3.213377], [0.61513, 5.721965, 3.854824], [1.84493, 0.459728, 4.356119], [1.84493, 6.948386, 13.884813], [3.07473, 1.686149, 13.383518], [1.84493, 3.686769, 12.742072], [3.07473, 5.746197, 12.125187], [1.84493, 0.441111, 11.607231], [3.07473, 2.471125, 11.008178], [1.84493, 4.507354, 10.415262], [3.07473, 6.590161, 9.859345], [1.84493, 1.247589, 9.266429], [3.07473, 3.277603, 8.667377], [1.84493, 5.351318, 8.149421], [3.07473, 0.031945, 7.532536], [1.84493, 2.032565, 6.891089], [3.07473, 4.149129, 6.389794], [1.84493, 6.140448, 5.899784], [3.07473, 2.451047, 4.846129], [5.534331, 4.957067, 14.374823], [6.764131, 1.267666, 15.428479], [5.534331, 3.258985, 15.918489], [6.764131, 5.375549, 16.419784], [5.534331, 7.376169, 17.06123], [6.764131, 2.056796, 17.678115], [5.534331, 4.130511, 18.196071], [6.764131, 6.160526, 18.795124], [3.07473, 0.817953, 0.330651], [4.304531, 2.90076, 0.886568], [3.07473, 4.936989, 1.479484], [4.304531, 6.967003, 2.078536], [3.07473, 1.661918, 2.596492], [4.304531, 3.721346, 3.213377], [3.07473, 5.721965, 3.854824], [4.304531, 0.459728, 4.356119], [4.304531, 6.948386, 13.884813], [5.534331, 1.686149, 13.383518], [4.304531, 3.686769, 12.742072], [5.534331, 5.746197, 12.125187], [4.304531, 0.441111, 11.607231], [5.534331, 2.471125, 11.008178], [4.304531, 4.507354, 10.415262], [5.534331, 6.590161, 9.859345], [4.304531, 1.247589, 9.266429], [5.534331, 3.277603, 8.667377], [4.304531, 5.351318, 8.149421], [5.534331, 0.031945, 7.532536], [4.304531, 2.032565, 6.891089], [5.534331, 4.149129, 6.389794], [4.304531, 6.140448, 5.899784], [5.534331, 2.451047, 4.846129], [0.61513, 4.957067, 14.374823], [1.84493, 1.267666, 15.428479], [0.61513, 3.258985, 15.918489], [1.84493, 5.375549, 16.419784], [0.61513, 7.376169, 17.06123], [1.84493, 2.056796, 17.678115], [0.61513, 4.130511, 18.196071], [1.84493, 6.160526, 18.795124], [5.534331, 0.817953, 0.330651], [6.764131, 2.90076, 0.886568], [5.534331, 4.936989, 1.479484], [6.764131, 6.967003, 2.078536], [5.534331, 1.661918, 2.596492], [6.764131, 3.721346, 3.213377], [5.534331, 5.721965, 3.854824], [6.764131, 0.459728, 4.356119], [6.764131, 6.948386, 13.884813], [0.61513, 1.686149, 13.383518], [6.764131, 3.686769, 12.742072], [0.61513, 5.746197, 12.125187], [6.764131, 0.441111, 11.607231], [0.61513, 2.471125, 11.008178], [6.764131, 4.507354, 10.415262], [0.61513, 6.590161, 9.859345], [6.764131, 1.247589, 9.266429], [0.61513, 3.277603, 8.667377], [6.764131, 5.351318, 8.149421], [0.61513, 0.031945, 7.532536], [6.764131, 2.032565, 6.891089], [0.61513, 4.149129, 6.389794], [6.764131, 6.140448, 5.899784], [0.61513, 2.451047, 4.846129]]}}, {"cell": "Σ9(221) tilt boundary with one Ca", "site": "in place of one Ni, 0.5 Å from site 2, with like sites only 2.46 Å apart, 13 neighbours at 2.40–3.01 Å and the next at 3.22", "energy_from_the_grain_eV": -1.406, "dft_version": "0.2.0", "k_mesh": [5, 5, 2], "energy_eV": -557114.311421067, "stress_GPa": [[-0.4049, -0.0, -0.0], [-0.0, -2.3024, 0.2958], [-0.0, 0.2958, -3.0274]], "total_site_moment_bohr_magnetons": 74.12, "start_made_by": "relaxation in the learned potential PET-OMat", "start_angstrom": {"symbols": ["Ni", "Ni", "Ni", "Ni", "Ni", "Ni", "Ni", "Ni", "Ni", "Ni", "Ni", "Ni", "Ni", "Ni", "Ni", "Ni", "Ni", "Ni", "Ni", "Ni", "Ni", "Ni", "Ni", "Ni", "Ni", "Ni", "Ni", "Ni", "Ni", "Ni", "Ni", "Ni", "Ni", "Ni", "Ni", "Ni", "Ni", "Ni", "Ni", "Ni", "Ni", "Ni", "Ni", "Ni", "Ni", "Ni", "Ni", "Ni", "Ni", "Ni", "Ni", "Ni", "Ni", "Ni", "Ni", "Ni", "Ni", "Ni", "Ni", "Ni", "Ni", "Ni", "Ni", "Ni", "Ni", "Ni", "Ca", "Ni", "Ni", "Ni", "Ni", "Ni", "Ni", "Ni", "Ni", "Ni", "Ni", "Ni", "Ni", "Ni", "Ni", "Ni", "Ni", "Ni", "Ni", "Ni", "Ni", "Ni", "Ni", "Ni", "Ni", "Ni", "Ni", "Ni", "Ni", "Ni"], "cell": [[7.378801, 0.0, 0.0], [0.0, 7.378801, 0.0], [0.0, 0.0, 19.057389]], "positions": [[3.052099, 4.996001, 14.40693], [4.305475, 1.170338, 15.501914], [3.145458, 3.200533, 15.945445], [4.305475, 5.349908, 16.457254], [3.103793, 7.344183, 17.201413], [4.305475, 2.026706, 17.741676], [3.063116, 4.095539, 18.207557], [4.305475, 6.098608, 18.873354], [0.616074, 0.799446, 0.37414], [1.843869, 2.883236, 0.905929], [0.616074, 4.905814, 1.535561], [1.843585, 6.941225, 2.122409], [0.616074, 1.648857, 2.616109], [1.846531, 3.694946, 3.249668], [0.616074, 5.692703, 3.890542], [1.845048, 0.451202, 4.365999], [1.924219, 7.033918, 13.659271], [3.066423, 1.793272, 13.468698], [1.823451, 3.763649, 12.747503], [3.092071, 5.755895, 12.07793], [1.864143, 0.494458, 11.498867], [3.073282, 2.528937, 11.028366], [1.847549, 4.543925, 10.381484], [3.085317, 6.621852, 9.829804], [1.848813, 1.297931, 9.236892], [3.076241, 3.312448, 8.657154], [1.848779, 5.377695, 8.12599], [3.079185, 0.068463, 7.526798], [1.846525, 2.07005, 6.897671], [3.076731, 4.167537, 6.364489], [1.848786, 6.161713, 5.909572], [3.078454, 2.425658, 4.871497], [5.558851, 4.996001, 14.40693], [6.696351, 0.952928, 15.468165], [5.465492, 3.200533, 15.945445], [6.741598, 5.416973, 16.479813], [5.507156, 7.344183, 17.201413], [6.755797, 2.018384, 17.704814], [5.547834, 4.095539, 18.207557], [6.767111, 6.114609, 18.869124], [3.078557, 0.787491, 0.401134], [4.305475, 2.886711, 0.921959], [3.072628, 4.901664, 1.528809], [4.305475, 6.93756, 2.124204], [3.075148, 1.650076, 2.626586], [4.305475, 3.699211, 3.252428], [3.075827, 5.6954, 3.889644], [4.305475, 0.447689, 4.369048], [4.305475, 6.975978, 13.852358], [5.544527, 1.793272, 13.468698], [4.305475, 3.746004, 12.756924], [5.518879, 5.755895, 12.07793], [4.305475, 0.498016, 11.627906], [5.537668, 2.528937, 11.028366], [4.305475, 4.529686, 10.388935], [5.525633, 6.621852, 9.829804], [4.305475, 1.293568, 9.286203], [5.534709, 3.312448, 8.657154], [4.305475, 5.37229, 8.133073], [5.531765, 0.068463, 7.526798], [4.305475, 2.066243, 6.913214], [5.534219, 4.167537, 6.364489], [4.305475, 6.159403, 5.914267], [5.532496, 2.425658, 4.871497], [0.616074, 5.33816, 14.377942], [1.914599, 0.952928, 15.468165], [0.616074, 3.171903, 15.437696], [1.869352, 5.416973, 16.479813], [0.616074, 7.356583, 17.172664], [1.855153, 2.018384, 17.704814], [0.616074, 4.101807, 18.205049], [1.843839, 6.114609, 18.869124], [5.532393, 0.787491, 0.401134], [6.767081, 2.883236, 0.905929], [5.538322, 4.901664, 1.528809], [6.767365, 6.941225, 2.122409], [5.535802, 1.650076, 2.626586], [6.764418, 3.694946, 3.249668], [5.535123, 5.6954, 3.889644], [6.765902, 0.451202, 4.365999], [6.686731, 7.033918, 13.659271], [0.616074, 1.621799, 13.25299], [6.787499, 3.763649, 12.747503], [0.616074, 5.795453, 12.038514], [6.746807, 0.494458, 11.498867], [0.616074, 2.532103, 10.980449], [6.7634, 4.543925, 10.381484], [0.616074, 6.628696, 9.797185], [6.762137, 1.297931, 9.236892], [0.616074, 3.319914, 8.645551], [6.762171, 5.377695, 8.12599], [0.616074, 0.071528, 7.506704], [6.764425, 2.07005, 6.897671], [0.616074, 4.171339, 6.355917], [6.762164, 6.161713, 5.909572], [0.616074, 2.425927, 4.86521]]}, "relaxed_by_dft_angstrom": {"symbols": ["Ni", "Ni", "Ni", "Ni", "Ni", "Ni", "Ni", "Ni", "Ni", "Ni", "Ni", "Ni", "Ni", "Ni", "Ni", "Ni", "Ni", "Ni", "Ni", "Ni", "Ni", "Ni", "Ni", "Ni", "Ni", "Ni", "Ni", "Ni", "Ni", "Ni", "Ni", "Ni", "Ni", "Ni", "Ni", "Ni", "Ni", "Ni", "Ni", "Ni", "Ni", "Ni", "Ni", "Ni", "Ni", "Ni", "Ni", "Ni", "Ni", "Ni", "Ni", "Ni", "Ni", "Ni", "Ni", "Ni", "Ni", "Ni", "Ni", "Ni", "Ni", "Ni", "Ni", "Ni", "Ni", "Ni", "Ca", "Ni", "Ni", "Ni", "Ni", "Ni", "Ni", "Ni", "Ni", "Ni", "Ni", "Ni", "Ni", "Ni", "Ni", "Ni", "Ni", "Ni", "Ni", "Ni", "Ni", "Ni", "Ni", "Ni", "Ni", "Ni", "Ni", "Ni", "Ni", "Ni"], "cell": [[7.378801, 0.0, 0.0], [0.0, 7.378801, 0.0], [0.0, 0.0, 19.057389]], "positions": [[3.053555, 4.99793, 14.407286], [4.305475, 1.185304, 15.493518], [3.145911, 3.209491, 15.957056], [4.305475, 5.347259, 16.461962], [3.106432, 7.349137, 17.19204], [4.305475, 2.028788, 17.743611], [3.060898, 4.099817, 18.213355], [4.305475, 6.103888, 18.869172], [0.616074, 0.794691, 0.369513], [1.842155, 2.879826, 0.909674], [0.616074, 4.911185, 1.532694], [1.843802, 6.94122, 2.122741], [0.616074, 1.643093, 2.61618], [1.845834, 3.693927, 3.24548], [0.616074, 5.691632, 3.888985], [1.845209, 0.452916, 4.371159], [1.909431, 7.022448, 13.680165], [3.067957, 1.778587, 13.451395], [1.829928, 3.758704, 12.742091], [3.091705, 5.761739, 12.080426], [1.866504, 0.49296, 11.510039], [3.074473, 2.525762, 11.024517], [1.845719, 4.542783, 10.382782], [3.084355, 6.623758, 9.829538], [1.849667, 1.296512, 9.236762], [3.07643, 3.312454, 8.656184], [1.847622, 5.380895, 8.12947], [3.078883, 0.068613, 7.524799], [1.846298, 2.070995, 6.896187], [3.076507, 4.16997, 6.368904], [1.848605, 6.160407, 5.908696], [3.07727, 2.43132, 4.869707], [5.557395, 4.99793, 14.407286], [6.684749, 0.958915, 15.463948], [5.465039, 3.209491, 15.957056], [6.740826, 5.4214, 16.474894], [5.504517, 7.349137, 17.19204], [6.755485, 2.022762, 17.712922], [5.550052, 4.099817, 18.213355], [6.764376, 6.120353, 18.862957], [3.080221, 0.785149, 0.399377], [4.305475, 2.884943, 0.922752], [3.071615, 4.903144, 1.527553], [4.305475, 6.936725, 2.125955], [3.075188, 1.645964, 2.627893], [4.305475, 3.698522, 3.247571], [3.075873, 5.693042, 3.890508], [4.305475, 0.450743, 4.376986], [4.305475, 6.978379, 13.854384], [5.542993, 1.778587, 13.451395], [4.305475, 3.746169, 12.757156], [5.519245, 5.761739, 12.080426], [4.305475, 0.494339, 11.616184], [5.536477, 2.525762, 11.024517], [4.305475, 4.531641, 10.392004], [5.526595, 6.623758, 9.829538], [4.305475, 1.293158, 9.277121], [5.53452, 3.312454, 8.656184], [4.305475, 5.373626, 8.134549], [5.532067, 0.068613, 7.524799], [4.305475, 2.066886, 6.908697], [5.534443, 4.16997, 6.368904], [4.305475, 6.158198, 5.913384], [5.53368, 2.43132, 4.869707], [0.616074, 5.306128, 14.368111], [1.926201, 0.958915, 15.463948], [0.616074, 3.15661, 15.428119], [1.870124, 5.4214, 16.474894], [0.616074, 7.360355, 17.159323], [1.855465, 2.022762, 17.712922], [0.616074, 4.111684, 18.211299], [1.846574, 6.120353, 18.862957], [5.530729, 0.785149, 0.399377], [6.768795, 2.879826, 0.909674], [5.539335, 4.903144, 1.527553], [6.767148, 6.94122, 2.122741], [5.535762, 1.645964, 2.627893], [6.765116, 3.693927, 3.24548], [5.535077, 5.693042, 3.890508], [6.765741, 0.452916, 4.371159], [6.701518, 7.022448, 13.680165], [0.616074, 1.622087, 13.257443], [6.781021, 3.758704, 12.742091], [0.616074, 5.792938, 12.04006], [6.744446, 0.49296, 11.510039], [0.616074, 2.524051, 10.983944], [6.765231, 4.542783, 10.382782], [0.616074, 6.631979, 9.80557], [6.761283, 1.296512, 9.236762], [0.616074, 3.317693, 8.647351], [6.763328, 5.380895, 8.12947], [0.616074, 0.071433, 7.508487], [6.764652, 2.070995, 6.896187], [0.616074, 4.172933, 6.360851], [6.762345, 6.160407, 5.908696], [0.616074, 2.430669, 4.863836]]}}, {"cell": "Σ9(221) tilt boundary with one Ca", "site": "in place of one Ni, 0.4 Å from site 3, with like sites only 2.46 Å apart, 13 neighbours at 2.50–2.96 Å and the next at 3.56", "energy_from_the_grain_eV": -0.805, "dft_version": "0.2.0", "k_mesh": [5, 5, 2], "energy_eV": -557113.6854741586, "stress_GPa": [[-0.8609, -0.0, -0.0], [-0.0, -1.8629, 0.7903], [-0.0, 0.7903, -3.4514]], "total_site_moment_bohr_magnetons": 74.21, "start_made_by": "relaxation in the learned potential PET-OMat", "start_angstrom": {"symbols": ["Ni", "Ni", "Ni", "Ni", "Ni", "Ni", "Ni", "Ni", "Ni", "Ni", "Ni", "Ni", "Ni", "Ni", "Ni", "Ni", "Ni", "Ni", "Ni", "Ni", "Ni", "Ni", "Ni", "Ni", "Ni", "Ni", "Ni", "Ni", "Ca", "Ni", "Ni", "Ni", "Ni", "Ni", "Ni", "Ni", "Ni", "Ni", "Ni", "Ni", "Ni", "Ni", "Ni", "Ni", "Ni", "Ni", "Ni", "Ni", "Ni", "Ni", "Ni", "Ni", "Ni", "Ni", "Ni", "Ni", "Ni", "Ni", "Ni", "Ni", "Ni", "Ni", "Ni", "Ni", "Ni", "Ni", "Ni", "Ni", "Ni", "Ni", "Ni", "Ni", "Ni", "Ni", "Ni", "Ni", "Ni", "Ni", "Ni", "Ni", "Ni", "Ni", "Ni", "Ni", "Ni", "Ni", "Ni", "Ni", "Ni", "Ni", "Ni", "Ni", "Ni", "Ni", "Ni", "Ni"], "cell": [[7.378801, 0.0, 0.0], [0.0, 7.378801, 0.0], [0.0, 0.0, 19.057389]], "positions": [[3.077929, 4.920834, 14.390669], [4.308796, 1.314584, 15.418639], [3.078074, 3.283991, 15.947143], [4.306634, 5.428153, 16.400425], [3.075578, 7.424094, 17.03131], [4.308654, 2.09477, 17.674378], [3.077898, 4.184731, 18.176935], [4.304815, 6.224815, 18.764492], [0.612905, 0.866367, 0.302768], [1.845874, 2.961021, 0.849803], [0.614476, 5.011404, 1.429671], [1.845874, 7.012068, 2.013844], [0.610892, 1.729022, 2.540403], [1.845874, 3.80991, 3.134233], [0.617565, 5.785575, 3.853712], [1.845874, 0.516859, 4.214727], [1.845874, 6.914033, 13.967689], [3.078272, 1.630245, 13.386339], [1.845874, 3.629293, 12.782209], [3.074854, 5.689251, 12.184278], [1.845874, 0.366567, 11.682398], [3.078187, 2.41022, 11.049186], [1.845874, 4.429105, 10.466184], [3.075301, 6.491966, 9.947336], [1.845874, 1.151083, 9.383147], [3.085262, 3.213806, 8.713376], [1.845874, 5.240051, 8.193933], [3.150631, -0.173633, 7.719665], [1.845874, 1.706159, 6.708157], [3.093062, 4.205854, 6.395308], [1.845874, 6.213402, 5.911137], [3.139936, 2.627091, 4.71465], [5.535275, 4.931311, 14.381739], [6.761753, 1.314584, 15.418639], [5.535275, 3.288498, 15.939819], [6.763915, 5.428153, 16.400425], [5.535275, 7.425419, 17.043377], [6.761896, 2.09477, 17.674378], [5.535275, 4.19004, 18.173614], [6.765735, 6.224815, 18.764492], [3.078844, 0.866367, 0.302768], [4.311708, 2.961493, 0.855215], [3.077273, 5.011404, 1.429671], [4.300785, 7.0321, 2.081034], [3.080856, 1.729022, 2.540403], [4.329967, 3.836344, 3.12465], [3.074183, 5.785575, 3.853712], [4.28467, 0.548647, 4.390735], [4.305049, 6.91983, 13.942742], [5.535275, 1.626109, 13.376226], [4.308025, 3.631485, 12.781442], [5.535275, 5.704548, 12.161671], [4.304772, 0.37749, 11.637385], [5.535275, 2.406209, 11.03841], [4.314882, 4.445178, 10.477636], [5.535275, 6.532405, 9.890329], [4.293566, 1.195043, 9.298571], [5.535275, 3.200678, 8.701554], [4.331193, 5.235695, 8.202663], [5.535275, -0.01168, 7.586748], [4.369694, 2.016841, 6.870742], [5.535275, 4.16559, 6.405323], [4.31342, 6.191294, 5.915083], [5.535275, 2.555093, 4.799984], [0.61382, 4.920834, 14.390669], [1.845874, 1.321745, 15.419163], [0.613675, 3.283991, 15.947143], [1.845874, 5.423436, 16.399431], [0.616171, 7.424094, 17.03131], [1.845874, 2.095469, 17.670832], [0.613851, 4.184731, 18.176935], [1.845874, 6.217046, 18.75206], [5.535275, 0.865666, 0.328517], [6.758842, 2.961493, 0.855215], [5.535275, 5.028167, 1.426998], [6.769765, 7.0321, 2.081034], [5.535275, 1.722008, 2.587248], [6.740582, 3.836344, 3.12465], [5.535275, 5.81706, 3.850111], [6.78588, 0.548647, 4.390735], [6.765501, 6.91983, 13.942742], [0.613477, 1.630245, 13.386339], [6.762525, 3.631485, 12.781442], [0.616895, 5.689251, 12.184278], [6.765778, 0.37749, 11.637385], [0.613561, 2.41022, 11.049186], [6.755668, 4.445178, 10.477636], [0.616448, 6.491966, 9.947336], [6.776984, 1.195043, 9.298571], [0.606487, 3.213806, 8.713376], [6.739357, 5.235695, 8.202663], [0.541117, -0.173633, 7.719665], [6.700856, 2.016841, 6.870742], [0.598687, 4.205854, 6.395308], [6.75713, 6.191294, 5.915083], [0.551813, 2.627091, 4.71465]]}, "relaxed_by_dft_angstrom": {"symbols": ["Ni", "Ni", "Ni", "Ni", "Ni", "Ni", "Ni", "Ni", "Ni", "Ni", "Ni", "Ni", "Ni", "Ni", "Ni", "Ni", "Ni", "Ni", "Ni", "Ni", "Ni", "Ni", "Ni", "Ni", "Ni", "Ni", "Ni", "Ni", "Ca", "Ni", "Ni", "Ni", "Ni", "Ni", "Ni", "Ni", "Ni", "Ni", "Ni", "Ni", "Ni", "Ni", "Ni", "Ni", "Ni", "Ni", "Ni", "Ni", "Ni", "Ni", "Ni", "Ni", "Ni", "Ni", "Ni", "Ni", "Ni", "Ni", "Ni", "Ni", "Ni", "Ni", "Ni", "Ni", "Ni", "Ni", "Ni", "Ni", "Ni", "Ni", "Ni", "Ni", "Ni", "Ni", "Ni", "Ni", "Ni", "Ni", "Ni", "Ni", "Ni", "Ni", "Ni", "Ni", "Ni", "Ni", "Ni", "Ni", "Ni", "Ni", "Ni", "Ni", "Ni", "Ni", "Ni", "Ni"], "cell": [[7.378801, 0.0, 0.0], [0.0, 7.378801, 0.0], [0.0, 0.0, 19.057389]], "positions": [[3.07752, 4.923892, 14.392425], [4.309108, 1.312738, 15.420163], [3.077697, 3.284016, 15.94295], [4.306404, 5.428534, 16.402563], [3.075398, 7.425746, 17.034305], [4.308342, 2.098461, 17.673822], [3.078102, 4.184958, 18.178631], [4.305444, 6.224097, 18.76695], [0.61333, 0.868792, 0.303129], [1.845874, 2.964491, 0.854641], [0.615597, 5.010335, 1.436808], [1.845874, 7.012551, 2.012783], [0.612689, 1.729615, 2.541646], [1.845874, 3.807381, 3.150202], [0.619847, 5.787704, 3.85385], [1.845874, 0.51572, 4.216043], [1.845874, 6.913235, 13.959811], [3.078037, 1.632314, 13.387416], [1.845874, 3.6332, 12.780689], [3.075222, 5.690302, 12.180904], [1.845874, 0.368466, 11.680001], [3.077179, 2.413028, 11.049446], [1.845874, 4.432958, 10.46348], [3.075086, 6.494559, 9.942663], [1.845874, 1.154783, 9.380009], [3.082351, 3.216573, 8.710877], [1.845874, 5.244027, 8.18971], [3.157657, -0.169519, 7.715721], [1.845874, 1.692567, 6.692773], [3.092655, 4.208361, 6.383982], [1.845874, 6.211753, 5.913897], [3.14567, 2.616805, 4.718245], [5.535275, 4.934789, 14.385414], [6.761441, 1.312738, 15.420163], [5.535275, 3.289521, 15.936128], [6.764146, 5.428534, 16.402563], [5.535275, 7.426538, 17.046968], [6.762208, 2.098461, 17.673822], [5.535275, 4.191374, 18.173884], [6.765106, 6.224097, 18.76695], [3.078419, 0.868792, 0.303129], [4.311644, 2.963717, 0.856617], [3.076151, 5.010335, 1.436808], [4.301833, 7.032565, 2.075202], [3.07906, 1.729615, 2.541646], [4.331922, 3.833849, 3.13332], [3.071901, 5.787704, 3.85385], [4.289118, 0.542013, 4.372437], [4.304167, 6.920117, 13.938756], [5.535275, 1.627747, 13.378525], [4.307745, 3.634192, 12.783506], [5.535275, 5.70347, 12.164114], [4.303542, 0.379074, 11.639641], [5.535275, 2.406551, 11.041289], [4.315981, 4.444937, 10.477209], [5.535275, 6.529449, 9.894239], [4.293971, 1.194637, 9.302601], [5.535275, 3.19866, 8.704575], [4.329461, 5.232422, 8.197897], [5.535275, -0.018899, 7.593805], [4.372024, 2.012215, 6.879046], [5.535275, 4.163802, 6.405089], [4.314162, 6.195072, 5.914049], [5.535275, 2.541885, 4.810508], [0.614228, 4.923892, 14.392425], [1.845874, 1.317525, 15.420525], [0.614051, 3.284016, 15.94295], [1.845874, 5.423993, 16.400772], [0.616351, 7.425746, 17.034305], [1.845874, 2.098373, 17.672328], [0.613647, 4.184958, 18.178631], [1.845874, 6.214943, 18.753884], [5.535275, 0.868766, 0.324278], [6.758905, 2.963717, 0.856617], [5.535275, 5.023665, 1.432417], [6.768716, 7.032565, 2.075202], [5.535275, 1.725041, 2.582234], [6.738627, 3.833849, 3.13332], [5.535275, 5.81296, 3.849214], [6.781432, 0.542013, 4.372437], [6.766383, 6.920117, 13.938756], [0.613711, 1.632314, 13.387416], [6.762804, 3.634192, 12.783506], [0.616527, 5.690302, 12.180904], [6.767008, 0.379074, 11.639641], [0.61457, 2.413028, 11.049446], [6.754569, 4.444937, 10.477209], [0.616663, 6.494559, 9.942663], [6.776579, 1.194637, 9.302601], [0.609398, 3.216573, 8.710877], [6.741088, 5.232422, 8.197897], [0.534092, -0.169519, 7.715721], [6.698526, 2.012215, 6.879046], [0.599094, 4.208361, 6.383982], [6.756387, 6.195072, 5.914049], [0.546078, 2.616805, 4.718245]]}}, {"cell": "clean Σ5(100) twist boundary", "dft_version": "0.2.0", "k_mesh": [4, 4, 2], "energy_eV": -584519.1276178955, "stress_GPa": [[1.8382, 0.0, -0.0], [0.0, 1.8382, -0.0], [-0.0, -0.0, 0.2944]], "total_site_moment_bohr_magnetons": 81.76, "start_made_by": "relaxation in the learned potential PET-OMat", "start_angstrom": {"symbols": ["Ni", "Ni", "Ni", "Ni", "Ni", "Ni", "Ni", "Ni", "Ni", "Ni", "Ni", "Ni", "Ni", "Ni", "Ni", "Ni", "Ni", "Ni", "Ni", "Ni", "Ni", "Ni", "Ni", "Ni", "Ni", "Ni", "Ni", "Ni", "Ni", "Ni", "Ni", "Ni", "Ni", "Ni", "Ni", "Ni", "Ni", "Ni", "Ni", "Ni", "Ni", "Ni", "Ni", "Ni", "Ni", "Ni", "Ni", "Ni", "Ni", "Ni", "Ni", "Ni", "Ni", "Ni", "Ni", "Ni", "Ni", "Ni", "Ni", "Ni", "Ni", "Ni", "Ni", "Ni", "Ni", "Ni", "Ni", "Ni", "Ni", "Ni", "Ni", "Ni", "Ni", "Ni", "Ni", "Ni", "Ni", "Ni", "Ni", "Ni", "Ni", "Ni", "Ni", "Ni", "Ni", "Ni", "Ni", "Ni", "Ni", "Ni", "Ni", "Ni", "Ni", "Ni", "Ni", "Ni", "Ni", "Ni", "Ni", "Ni"], "cell": [[7.378801, -2.4596, 0.0], [2.4596, 7.378801, 0.0], [0.0, 0.0, 17.910358]], "positions": [[7.440753, 2.481685, 14.490384], [2.401467, 2.464454, 14.490384], [2.470125, 4.872627, 14.490384], [4.92111, 2.47307, 14.270208], [7.372094, 0.073512, 14.490384], [8.627154, 3.716359, 16.165516], [3.704799, 3.686226, 16.165516], [6.13742, 1.259913, 16.165516], [1.215066, 1.22978, 16.165516], [8.61051, 1.243269, 16.227133], [7.38071, -2.446131, 0.010575], [7.368825, 0.003515, 0.010575], [7.370756, 2.484954, 0.010575], [2.471463, 2.461185, 0.010575], [2.473394, 4.942624, 0.010575], [1.215066, 1.22978, 1.765991], [8.61051, 1.243269, 1.704374], [8.627154, 3.716359, 1.765991], [3.704799, 3.686226, 1.765991], [6.13742, 1.259913, 1.765991], [2.401467, 2.464454, 3.441123], [2.470125, 4.872627, 3.441123], [7.38071, -2.446131, 3.661299], [7.372094, 0.073512, 3.441123], [7.440753, 2.481685, 3.441123], [2.750388, 5.713415, 12.396301], [7.091832, -0.767276, 12.396301], [6.599965, 2.761948, 12.396301], [8.61051, 1.243269, 12.616478], [3.242254, 2.184191, 12.396301], [6.909568, 1.00253, 10.72117], [1.472448, 2.001927, 10.72117], [8.369771, 2.944212, 10.72117], [2.932652, 3.943609, 10.72117], [7.38071, -2.446131, 10.659552], [8.61051, 1.243269, 8.965753], [3.184296, 2.223574, 8.965753], [2.711005, 5.655456, 8.965753], [7.131214, -0.709317, 8.965753], [6.657924, 2.722565, 8.965753], [2.932652, 3.943609, 7.210337], [4.92111, 2.47307, 7.271954], [6.909568, 1.00253, 7.210337], [1.472448, 2.001927, 7.210337], [8.369771, 2.944212, 7.210337], [7.091832, -0.767276, 5.535205], [6.599965, 2.761948, 5.535205], [8.61051, 1.243269, 5.315029], [3.242254, 2.184191, 5.535205], [2.750388, 5.713415, 5.535205], [2.521552, 0.022085, 14.490384], [7.320667, 4.924054, 14.490384], [4.929725, -0.046574, 14.490384], [7.38071, -2.446131, 14.270208], [4.912494, 4.992713, 14.490384], [3.707953, 1.256759, 16.165516], [6.164399, -1.232974, 16.165516], [3.67782, 6.179113, 16.165516], [6.134266, 3.68938, 16.165516], [3.69131, -1.216331, 16.227133], [4.92111, 2.47307, 0.010575], [4.909225, 4.922716, 0.010575], [2.451556, 0.025354, 0.010575], [7.390664, 4.920785, 0.010575], [4.932995, 0.023423, 0.010575], [6.134266, 3.68938, 1.765991], [3.69131, -1.216331, 1.704374], [3.707953, 1.256759, 1.765991], [6.164399, -1.232974, 1.765991], [3.67782, 6.179113, 1.765991], [7.320667, 4.924054, 3.441123], [4.929725, -0.046574, 3.441123], [4.92111, 2.47307, 3.661299], [4.912494, 4.992713, 3.441123], [2.521552, 0.022085, 3.441123], [5.209988, 0.794214, 12.396301], [4.632232, 4.151925, 12.396301], [1.680764, 0.302347, 12.396301], [3.69131, -1.216331, 12.616478], [8.161455, 4.643792, 12.396301], [4.449968, 5.921731, 10.72117], [6.391649, 4.461528, 10.72117], [3.450571, 0.484611, 10.72117], [5.392252, -0.975592, 10.72117], [4.92111, 2.47307, 10.659552], [3.69131, -1.216331, 8.965753], [8.103496, 4.683174, 8.965753], [5.170605, 0.736255, 8.965753], [4.671614, 4.209884, 8.965753], [1.738723, 0.262965, 8.965753], [5.392252, -0.975592, 7.210337], [7.38071, -2.446131, 7.271954], [4.449968, 5.921731, 7.210337], [6.391649, 4.461528, 7.210337], [3.450571, 0.484611, 7.210337], [4.632232, 4.151925, 5.535205], [1.680764, 0.302347, 5.535205], [3.69131, -1.216331, 5.315029], [8.161455, 4.643792, 5.535205], [5.209988, 0.794214, 5.535205]]}, "relaxed_by_dft_angstrom": {"symbols": ["Ni", "Ni", "Ni", "Ni", "Ni", "Ni", "Ni", "Ni", "Ni", "Ni", "Ni", "Ni", "Ni", "Ni", "Ni", "Ni", "Ni", "Ni", "Ni", "Ni", "Ni", "Ni", "Ni", "Ni", "Ni", "Ni", "Ni", "Ni", "Ni", "Ni", "Ni", "Ni", "Ni", "Ni", "Ni", "Ni", "Ni", "Ni", "Ni", "Ni", "Ni", "Ni", "Ni", "Ni", "Ni", "Ni", "Ni", "Ni", "Ni", "Ni", "Ni", "Ni", "Ni", "Ni", "Ni", "Ni", "Ni", "Ni", "Ni", "Ni", "Ni", "Ni", "Ni", "Ni", "Ni", "Ni", "Ni", "Ni", "Ni", "Ni", "Ni", "Ni", "Ni", "Ni", "Ni", "Ni", "Ni", "Ni", "Ni", "Ni", "Ni", "Ni", "Ni", "Ni", "Ni", "Ni", "Ni", "Ni", "Ni", "Ni", "Ni", "Ni", "Ni", "Ni", "Ni", "Ni", "Ni", "Ni", "Ni", "Ni"], "cell": [[7.378801, -2.4596, 0.0], [2.4596, 7.378801, 0.0], [0.0, 0.0, 17.910358]], "positions": [[7.438631, 2.476388, 14.48722], [2.403589, 2.469751, 14.48722], [2.464828, 4.874749, 14.48722], [4.92111, 2.47307, 14.270593], [7.377391, 0.07139, 14.48722], [8.626785, 3.713868, 16.164908], [3.702307, 3.686595, 16.164908], [6.139912, 1.259544, 16.164908], [1.215434, 1.232271, 16.164908], [8.61051, 1.24327, 16.226609], [7.38071, -2.446131, 0.010574], [7.368129, 0.004478, 0.010574], [7.371718, 2.485651, 0.010574], [2.470501, 2.460488, 0.010574], [2.474091, 4.941661, 0.010574], [1.215434, 1.232271, 1.766598], [8.61051, 1.24327, 1.704898], [8.626785, 3.713868, 1.766598], [3.702307, 3.686595, 1.766598], [6.139912, 1.259544, 1.766598], [2.403589, 2.469751, 3.444287], [2.464828, 4.874749, 3.444287], [7.38071, -2.446131, 3.660914], [7.377391, 0.07139, 3.444287], [7.438631, 2.476388, 3.444287], [2.744877, 5.714895, 12.399466], [7.097343, -0.768756, 12.399466], [6.598485, 2.756437, 12.399466], [8.61051, 1.24327, 12.616093], [3.243735, 2.189702, 12.399466], [6.907353, 1.003731, 10.721777], [1.471248, 1.999712, 10.721777], [8.370971, 2.946427, 10.721777], [2.934866, 3.942408, 10.721777], [7.38071, -2.446131, 10.660077], [8.61051, 1.24327, 8.965753], [3.184647, 2.222439, 8.965753], [2.71214, 5.655807, 8.965753], [7.13008, -0.709668, 8.965753], [6.657572, 2.7237, 8.965753], [2.934866, 3.942408, 7.209729], [4.92111, 2.47307, 7.27143], [6.907353, 1.003731, 7.209729], [1.471248, 1.999712, 7.209729], [8.370971, 2.946427, 7.209729], [7.097343, -0.768756, 5.532041], [6.598485, 2.756437, 5.532041], [8.61051, 1.24327, 5.315414], [3.243735, 2.189702, 5.532041], [2.744877, 5.714895, 5.532041], [2.51943, 0.016788, 14.48722], [7.322789, 4.929351, 14.48722], [4.924429, -0.044452, 14.48722], [7.38071, -2.446131, 14.270593], [4.917791, 4.990591, 14.48722], [3.707585, 1.254267, 16.164908], [6.161908, -1.232606, 16.164908], [3.680312, 6.178745, 16.164908], [6.134635, 3.691872, 16.164908], [3.69131, -1.216331, 16.226609], [4.92111, 2.47307, 0.010574], [4.908528, 4.923678, 0.010574], [2.452518, 0.026051, 0.010574], [7.389702, 4.920088, 0.010574], [4.933691, 0.022461, 0.010574], [6.134635, 3.691872, 1.766598], [3.69131, -1.216331, 1.704898], [3.707585, 1.254267, 1.766598], [6.161908, -1.232606, 1.766598], [3.680312, 6.178745, 1.766598], [7.322789, 4.929351, 3.444287], [4.924429, -0.044452, 3.444287], [4.92111, 2.47307, 3.660914], [4.917791, 4.990591, 3.444287], [2.51943, 0.016788, 3.444287], [5.204477, 0.795695, 12.399466], [4.637742, 4.150444, 12.399466], [1.679284, 0.296837, 12.399466], [3.69131, -1.216331, 12.616093], [8.162935, 4.649302, 12.399466], [4.447753, 5.922931, 10.721777], [6.390448, 4.459313, 10.721777], [3.451771, 0.486826, 10.721777], [5.394467, -0.976792, 10.721777], [4.92111, 2.47307, 10.660077], [3.69131, -1.216331, 8.965753], [8.103848, 4.68204, 8.965753], [5.17174, 0.736607, 8.965753], [4.670479, 4.209532, 8.965753], [1.738372, 0.264099, 8.965753], [5.394467, -0.976792, 7.209729], [7.38071, -2.446131, 7.27143], [4.447753, 5.922931, 7.209729], [6.390448, 4.459313, 7.209729], [3.451771, 0.486826, 7.209729], [4.637742, 4.150444, 5.532041], [1.679284, 0.296837, 5.532041], [3.69131, -1.216331, 5.315414], [8.162935, 4.649302, 5.532041], [5.204477, 0.795695, 5.532041]]}}, {"cell": "Σ5(100) twist boundary with one Ca", "site": "in place of one Ni, 0.0 Å from site 2, 12 neighbours at 2.65–2.69 Å and the next at 3.35", "energy_from_the_grain_eV": -1.363, "dft_version": "0.2.0", "k_mesh": [4, 4, 2], "energy_eV": -580494.8961399161, "stress_GPa": [[-0.2838, -0.0, -0.0], [-0.0, -0.2838, 0.0], [-0.0, 0.0, -2.0289]], "total_site_moment_bohr_magnetons": 79.24, "start_made_by": "relaxation in the learned potential PET-OMat", "start_angstrom": {"symbols": ["Ni", "Ni", "Ni", "Ca", "Ni", "Ni", "Ni", "Ni", "Ni", "Ni", "Ni", "Ni", "Ni", "Ni", "Ni", "Ni", "Ni", "Ni", "Ni", "Ni", "Ni", "Ni", "Ni", "Ni", "Ni", "Ni", "Ni", "Ni", "Ni", "Ni", "Ni", "Ni", "Ni", "Ni", "Ni", "Ni", "Ni", "Ni", "Ni", "Ni", "Ni", "Ni", "Ni", "Ni", "Ni", "Ni", "Ni", "Ni", "Ni", "Ni", "Ni", "Ni", "Ni", "Ni", "Ni", "Ni", "Ni", "Ni", "Ni", "Ni", "Ni", "Ni", "Ni", "Ni", "Ni", "Ni", "Ni", "Ni", "Ni", "Ni", "Ni", "Ni", "Ni", "Ni", "Ni", "Ni", "Ni", "Ni", "Ni", "Ni", "Ni", "Ni", "Ni", "Ni", "Ni", "Ni", "Ni", "Ni", "Ni", "Ni", "Ni", "Ni", "Ni", "Ni", "Ni", "Ni", "Ni", "Ni", "Ni", "Ni"], "cell": [[7.378801, -2.4596, 0.0], [2.4596, 7.378801, 0.0], [0.0, 0.0, 17.910358]], "positions": [[7.609635, 2.468354, 14.467529], [2.234018, 2.484722, 14.467529], [2.573471, 4.846087, 14.483334], [4.921827, 2.476538, 14.251977], [7.270182, 0.106989, 14.483334], [8.652515, 3.706939, 16.195322], [3.675988, 3.734522, 16.265977], [6.167666, 1.218555, 16.265977], [1.191137, 1.246137, 16.195322], [8.611227, 1.246738, 16.266308], [7.381427, -2.442662, 0.04936], [7.380735, -0.012421, 0.064481], [7.38119, 2.488058, 0.054276], [2.462463, 2.465018, 0.054276], [2.462919, 4.965498, 0.064481], [1.215746, 1.233187, 1.804571], [8.611227, 1.246738, 1.737205], [8.627907, 3.719889, 1.804571], [3.70372, 3.688238, 1.791657], [6.139934, 1.264838, 1.791657], [2.404913, 2.471707, 3.462509], [2.466685, 4.873186, 3.463545], [7.381427, -2.442662, 3.686042], [7.376968, 0.07989, 3.463545], [7.438741, 2.481369, 3.462509], [2.720081, 5.722277, 12.385688], [7.123572, -0.769201, 12.385688], [6.692491, 2.754536, 12.316714], [8.611227, 1.246738, 12.57775], [3.151164, 2.198541, 12.316714], [6.918284, 1.001151, 10.691387], [1.44356, 1.986382, 10.668916], [8.400094, 2.966695, 10.668916], [2.925369, 3.951925, 10.691387], [7.381427, -2.442662, 10.633485], [8.611227, 1.246738, 8.943013], [3.191711, 2.225723, 8.961196], [2.714861, 5.66025, 8.934661], [7.128792, -0.707174, 8.934661], [6.651941, 2.727353, 8.961196], [2.93837, 3.943039, 7.204913], [4.921827, 2.476538, 7.269347], [6.905283, 1.010038, 7.204913], [1.474993, 2.00665, 7.202951], [8.36866, 2.946426, 7.202951], [7.09717, -0.76373, 5.538361], [6.596348, 2.760555, 5.537065], [8.611227, 1.246738, 5.323197], [3.247307, 2.192522, 5.537065], [2.746483, 5.716807, 5.538361], [2.552278, 0.128182, 14.483334], [7.291376, 4.824894, 14.483334], [4.913644, -0.21127, 14.467529], [7.381427, -2.442662, 14.280612], [4.930011, 5.164347, 14.467529], [3.663844, 1.230699, 16.265977], [6.152227, -1.254151, 16.195322], [3.691427, 6.207228, 16.195322], [6.17981, 3.722377, 16.265977], [3.692027, -1.212862, 16.266308], [4.921827, 2.476538, 0.030252], [4.910307, 4.935902, 0.054276], [2.432866, 0.017631, 0.064481], [7.410787, 4.935445, 0.064481], [4.933346, 0.017175, 0.054276], [6.133527, 3.694645, 1.791657], [3.692027, -1.212862, 1.737205], [3.710128, 1.258431, 1.791657], [6.165177, -1.229543, 1.804571], [3.678477, 6.182619, 1.804571], [7.318475, 4.93168, 3.463545], [4.926659, -0.040376, 3.462509], [4.921827, 2.476538, 3.675289], [4.916996, 4.993452, 3.462509], [2.525179, 0.021396, 3.463545], [5.199824, 0.705875, 12.316714], [4.643829, 4.247201, 12.316714], [1.676087, 0.274794, 12.385688], [3.692027, -1.212862, 12.57775], [8.167566, 4.678283, 12.385688], [4.431671, 5.954805, 10.668916], [6.397214, 4.472995, 10.691387], [3.446439, 0.480081, 10.691387], [5.411983, -1.001729, 10.668916], [4.921827, 2.476538, 10.690785], [3.692027, -1.212862, 8.943013], [8.10554, 4.683505, 8.934661], [5.172642, 0.746424, 8.961196], [4.671012, 4.206653, 8.961196], [1.738115, 0.269572, 8.934661], [5.391715, -0.970295, 7.202951], [7.381427, -2.442662, 7.255455], [4.45194, 5.923372, 7.202951], [6.388327, 4.459994, 7.204913], [3.455325, 0.493082, 7.204913], [4.63781, 4.151058, 5.537065], [1.681557, 0.301196, 5.538361], [3.692027, -1.212862, 5.323197], [8.162095, 4.651881, 5.538361], [5.205843, 0.802018, 5.537065]]}, "relaxed_by_dft_angstrom": {"symbols": ["Ni", "Ni", "Ni", "Ca", "Ni", "Ni", "Ni", "Ni", "Ni", "Ni", "Ni", "Ni", "Ni", "Ni", "Ni", "Ni", "Ni", "Ni", "Ni", "Ni", "Ni", "Ni", "Ni", "Ni", "Ni", "Ni", "Ni", "Ni", "Ni", "Ni", "Ni", "Ni", "Ni", "Ni", "Ni", "Ni", "Ni", "Ni", "Ni", "Ni", "Ni", "Ni", "Ni", "Ni", "Ni", "Ni", "Ni", "Ni", "Ni", "Ni", "Ni", "Ni", "Ni", "Ni", "Ni", "Ni", "Ni", "Ni", "Ni", "Ni", "Ni", "Ni", "Ni", "Ni", "Ni", "Ni", "Ni", "Ni", "Ni", "Ni", "Ni", "Ni", "Ni", "Ni", "Ni", "Ni", "Ni", "Ni", "Ni", "Ni", "Ni", "Ni", "Ni", "Ni", "Ni", "Ni", "Ni", "Ni", "Ni", "Ni", "Ni", "Ni", "Ni", "Ni", "Ni", "Ni", "Ni", "Ni", "Ni", "Ni"], "cell": [[7.378801, -2.4596, 0.0], [2.4596, 7.378801, 0.0], [0.0, 0.0, 17.910358]], "positions": [[7.599379, 2.471341, 14.466317], [2.244274, 2.481736, 14.466317], [2.567654, 4.85085, 14.492258], [4.921827, 2.476538, 14.254636], [7.275999, 0.102226, 14.492258], [8.650907, 3.706969, 16.192793], [3.670807, 3.733136, 16.269485], [6.172847, 1.21994, 16.269485], [1.192746, 1.246107, 16.192793], [8.611227, 1.246738, 16.257771], [7.381427, -2.442662, 0.050003], [7.383051, -0.013522, 0.063337], [7.379919, 2.487857, 0.054457], [2.463735, 2.46522, 0.054457], [2.460602, 4.966598, 0.063337], [1.216906, 1.231618, 1.804336], [8.611227, 1.246738, 1.735168], [8.626748, 3.721459, 1.804336], [3.702847, 3.687712, 1.792105], [6.140806, 1.265365, 1.792105], [2.404941, 2.470949, 3.462256], [2.465904, 4.872191, 3.463691], [7.381427, -2.442662, 3.68646], [7.377749, 0.080885, 3.463691], [7.438713, 2.482128, 3.462256], [2.736126, 5.721377, 12.392868], [7.107528, -0.768301, 12.392868], [6.68715, 2.749799, 12.303465], [8.611227, 1.246738, 12.583375], [3.156504, 2.203277, 12.303465], [6.917598, 0.997852, 10.692342], [1.440519, 1.988515, 10.671865], [8.403135, 2.964561, 10.671865], [2.926055, 3.955225, 10.692342], [7.381427, -2.442662, 10.639435], [8.611227, 1.246738, 8.944772], [3.189557, 2.22615, 8.95819], [2.71529, 5.6608, 8.936762], [7.128363, -0.707724, 8.936762], [6.654097, 2.726926, 8.95819], [2.937255, 3.945041, 7.204101], [4.921827, 2.476538, 7.269528], [6.906399, 1.008036, 7.204101], [1.474284, 2.006813, 7.20342], [8.36937, 2.946264, 7.20342], [7.096437, -0.763879, 5.537742], [6.596184, 2.761664, 5.537391], [8.611227, 1.246738, 5.323399], [3.24747, 2.191412, 5.537391], [2.747217, 5.716955, 5.537742], [2.547515, 0.122366, 14.492258], [7.296139, 4.830711, 14.492258], [4.916629, -0.201014, 14.466317], [7.381427, -2.442662, 14.275403], [4.927024, 5.154091, 14.466317], [3.665229, 1.225518, 16.269485], [6.152258, -1.252542, 16.192793], [3.691396, 6.205619, 16.192793], [6.178425, 3.727558, 16.269485], [3.692027, -1.212862, 16.257771], [4.921827, 2.476538, 0.031013], [4.910508, 4.93463, 0.054457], [2.431767, 0.015314, 0.063337], [7.411887, 4.937763, 0.063337], [4.933145, 0.018446, 0.054457], [6.133, 3.695518, 1.792105], [3.692027, -1.212862, 1.735168], [3.710653, 1.257559, 1.792105], [6.166747, -1.228383, 1.804336], [3.676906, 6.181459, 1.804336], [7.31748, 4.932461, 3.463691], [4.927416, -0.040348, 3.462256], [4.921827, 2.476538, 3.676141], [4.916237, 4.993424, 3.462256], [2.526174, 0.020616, 3.463691], [5.195088, 0.711215, 12.303465], [4.648566, 4.241861, 12.303465], [1.676988, 0.290837, 12.392868], [3.692027, -1.212862, 12.583375], [8.166666, 4.662239, 12.392868], [4.433804, 5.957846, 10.671865], [6.400513, 4.47231, 10.692342], [3.44314, 0.480767, 10.692342], [5.40985, -1.00477, 10.671865], [4.921827, 2.476538, 10.674523], [3.692027, -1.212862, 8.944772], [8.106089, 4.683075, 8.936762], [5.172215, 0.744268, 8.95819], [4.671439, 4.208808, 8.95819], [1.737565, 0.270002, 8.936762], [5.391552, -0.971005, 7.20342], [7.381427, -2.442662, 7.254917], [4.452101, 5.924081, 7.20342], [6.390329, 4.46111, 7.204101], [3.453324, 0.491966, 7.204101], [4.636701, 4.150895, 5.537391], [1.68141, 0.301928, 5.537742], [3.692027, -1.212862, 5.323399], [8.162244, 4.651148, 5.537742], [5.206952, 0.802181, 5.537391]]}}, {"cell": "Σ5(100) twist boundary with one Ca", "site": "in place of one Ni, 0.2 Å from site 4, 12 neighbours at 2.65–2.68 Å and the next at 3.37", "energy_from_the_grain_eV": -1.301, "dft_version": "0.2.0", "k_mesh": [4, 4, 2], "energy_eV": -580494.82181707, "stress_GPa": [[-0.8615, -0.0, -0.0], [-0.0, -0.8615, 0.0], [-0.0, 0.0, -2.2656]], "total_site_moment_bohr_magnetons": 79.02, "start_made_by": "relaxation in the learned potential PET-OMat", "start_angstrom": {"symbols": ["Ni", "Ni", "Ni", "Ni", "Ni", "Ni", "Ni", "Ni", "Ni", "Ni", "Ni", "Ni", "Ni", "Ni", "Ni", "Ni", "Ni", "Ni", "Ni", "Ni", "Ni", "Ni", "Ni", "Ni", "Ni", "Ni", "Ni", "Ni", "Ni", "Ni", "Ni", "Ni", "Ni", "Ni", "Ca", "Ni", "Ni", "Ni", "Ni", "Ni", "Ni", "Ni", "Ni", "Ni", "Ni", "Ni", "Ni", "Ni", "Ni", "Ni", "Ni", "Ni", "Ni", "Ni", "Ni", "Ni", "Ni", "Ni", "Ni", "Ni", "Ni", "Ni", "Ni", "Ni", "Ni", "Ni", "Ni", "Ni", "Ni", "Ni", "Ni", "Ni", "Ni", "Ni", "Ni", "Ni", "Ni", "Ni", "Ni", "Ni", "Ni", "Ni", "Ni", "Ni", "Ni", "Ni", "Ni", "Ni", "Ni", "Ni", "Ni", "Ni", "Ni", "Ni", "Ni", "Ni", "Ni", "Ni", "Ni", "Ni"], "cell": [[7.378801, -2.4596, 0.0], [2.4596, 7.378801, 0.0], [0.0, 0.0, 17.910358]], "positions": [[7.39332, 2.438474, 14.522213], [2.450331, 2.514606, 14.522213], [2.481716, 4.889502, 14.447226], [4.921825, 2.47654, 14.295618], [7.361934, 0.063579, 14.447226], [8.612014, 3.69865, 16.190714], [3.703528, 3.69697, 16.18337], [6.140123, 1.256111, 16.18337], [1.231636, 1.25443, 16.190714], [8.611226, 1.24674, 16.224579], [7.381426, -2.44266, 0.002261], [7.367512, 0.009961, 0.012861], [7.372435, 2.481775, 0.015557], [2.471216, 2.471305, 0.015557], [2.47614, 4.94312, 0.012861], [1.21265, 1.235555, 1.754423], [8.611226, 1.24674, 1.697285], [8.631, 3.717526, 1.754423], [3.705238, 3.692536, 1.75792], [6.138413, 1.260545, 1.75792], [2.39879, 2.475974, 3.418331], [2.470654, 4.879043, 3.426532], [7.381426, -2.44266, 3.638969], [7.372996, 0.074037, 3.426532], [7.44486, 2.477106, 3.418331], [3.698986, 6.158536, 12.86086], [6.144665, -1.205455, 12.86086], [6.569823, 2.616967, 12.381753], [8.611226, 1.24674, 12.611204], [3.273829, 2.336114, 12.381753], [6.83796, 0.846966, 10.754146], [1.553488, 2.1904, 10.661879], [8.290162, 2.76268, 10.661879], [3.005689, 4.106115, 10.754146], [7.381426, -2.44266, 10.873113], [8.611226, 1.24674, 8.886717], [3.197086, 2.258246, 8.922729], [2.735562, 5.62119, 8.891776], [7.108089, -0.668109, 8.891776], [6.646564, 2.694834, 8.922729], [2.943231, 3.930289, 7.149107], [4.921825, 2.47654, 7.220562], [6.900418, 1.022792, 7.149107], [1.470533, 2.003243, 7.165804], [8.373118, 2.949838, 7.165804], [7.103511, -0.771609, 5.504364], [6.600327, 2.764056, 5.488613], [8.611226, 1.24674, 5.282158], [3.243325, 2.189024, 5.488613], [2.74014, 5.72469, 5.504364], [2.508863, 0.036431, 14.447226], [7.334787, 4.91665, 14.447226], [4.88376, 0.005046, 14.522213], [7.381426, -2.44266, 14.49156], [4.959891, 4.948035, 14.522213], [3.701397, 1.258243, 16.18337], [6.143934, -1.213649, 16.190714], [3.699716, 6.16673, 16.190714], [6.142255, 3.694838, 16.18337], [3.692025, -1.21286, 16.224579], [4.921825, 2.47654, 0.017429], [4.91659, 4.92715, 0.015557], [2.455245, 0.030855, 0.012861], [7.388406, 4.922226, 0.012861], [4.927059, 0.025931, 0.015557], [6.137821, 3.693128, 1.75792], [3.692025, -1.21286, 1.697285], [3.705831, 1.259953, 1.75792], [6.16281, -1.232635, 1.754423], [3.680841, 6.185716, 1.754423], [7.324328, 4.927712, 3.426532], [4.922392, -0.046495, 3.418331], [4.921825, 2.47654, 3.632702], [4.921259, 4.999575, 3.418331], [2.519322, 0.025369, 3.426532], [5.062252, 0.828544, 12.381753], [4.781399, 4.124537, 12.381753], [1.239829, 1.253702, 12.86086], [3.692025, -1.21286, 12.611204], [8.603821, 3.699379, 12.86086], [4.635686, 5.844877, 10.661879], [6.5514, 4.392675, 10.754146], [3.29225, 0.560405, 10.754146], [5.207965, -0.891797, 10.661879], [4.921825, 2.47654, 10.616173], [3.692025, -1.21286, 8.886717], [8.066476, 4.662805, 8.891776], [5.140119, 0.751802, 8.922729], [4.703531, 4.201279, 8.922729], [1.777176, 0.290276, 8.891776], [5.395123, -0.974752, 7.165804], [7.381426, -2.44266, 7.264642], [4.448529, 5.927833, 7.165804], [6.375574, 4.455133, 7.149107], [3.468076, 0.497947, 7.149107], [4.634309, 4.155041, 5.488613], [1.673675, 0.294856, 5.504364], [3.692025, -1.21286, 5.282158], [8.169975, 4.658225, 5.504364], [5.209341, 0.79804, 5.488613]]}, "relaxed_by_dft_angstrom": {"symbols": ["Ni", "Ni", "Ni", "Ni", "Ni", "Ni", "Ni", "Ni", "Ni", "Ni", "Ni", "Ni", "Ni", "Ni", "Ni", "Ni", "Ni", "Ni", "Ni", "Ni", "Ni", "Ni", "Ni", "Ni", "Ni", "Ni", "Ni", "Ni", "Ni", "Ni", "Ni", "Ni", "Ni", "Ni", "Ca", "Ni", "Ni", "Ni", "Ni", "Ni", "Ni", "Ni", "Ni", "Ni", "Ni", "Ni", "Ni", "Ni", "Ni", "Ni", "Ni", "Ni", "Ni", "Ni", "Ni", "Ni", "Ni", "Ni", "Ni", "Ni", "Ni", "Ni", "Ni", "Ni", "Ni", "Ni", "Ni", "Ni", "Ni", "Ni", "Ni", "Ni", "Ni", "Ni", "Ni", "Ni", "Ni", "Ni", "Ni", "Ni", "Ni", "Ni", "Ni", "Ni", "Ni", "Ni", "Ni", "Ni", "Ni", "Ni", "Ni", "Ni", "Ni", "Ni", "Ni", "Ni", "Ni", "Ni", "Ni", "Ni"], "cell": [[7.378801, -2.4596, 0.0], [2.4596, 7.378801, 0.0], [0.0, 0.0, 17.910358]], "positions": [[7.395379, 2.441518, 14.51975], [2.448271, 2.511562, 14.51975], [2.477543, 4.893987, 14.462868], [4.921825, 2.47654, 14.290469], [7.366108, 0.059093, 14.462868], [8.609903, 3.698085, 16.200845], [3.705761, 3.695579, 16.181323], [6.13789, 1.257502, 16.181323], [1.233748, 1.254995, 16.200845], [8.611226, 1.24674, 16.229302], [7.381426, -2.44266, 0.007194], [7.366287, 0.010716, 0.016359], [7.370062, 2.480659, 0.020862], [2.473588, 2.472422, 0.020862], [2.477363, 4.942364, 0.016359], [1.212575, 1.235218, 1.757248], [8.611226, 1.24674, 1.699269], [8.631075, 3.717863, 1.757248], [3.706141, 3.692782, 1.760217], [6.13751, 1.260298, 1.760217], [2.396769, 2.476008, 3.419321], [2.471684, 4.876802, 3.427832], [7.381426, -2.44266, 3.639117], [7.371966, 0.076278, 3.427832], [7.446882, 2.477072, 3.419321], [3.70988, 6.170463, 12.876836], [6.13377, -1.217383, 12.876836], [6.571661, 2.633464, 12.366715], [8.611226, 1.24674, 12.603118], [3.271989, 2.319617, 12.366715], [6.842821, 0.878553, 10.720225], [1.55095, 2.174558, 10.664669], [8.2927, 2.778522, 10.664669], [3.00083, 4.074528, 10.720225], [7.381426, -2.44266, 10.880813], [8.611226, 1.24674, 8.893421], [3.193091, 2.25646, 8.917399], [2.732425, 5.622697, 8.885987], [7.111225, -0.669616, 8.885987], [6.65056, 2.696621, 8.917399], [2.943682, 3.929001, 7.149126], [4.921825, 2.47654, 7.218493], [6.899968, 1.02408, 7.149126], [1.468997, 2.002925, 7.163792], [8.374654, 2.950156, 7.163792], [7.104835, -0.771717, 5.503781], [6.599772, 2.764952, 5.487896], [8.611226, 1.24674, 5.285461], [3.243878, 2.188129, 5.487896], [2.738816, 5.724798, 5.503781], [2.504378, 0.032258, 14.462868], [7.339272, 4.920823, 14.462868], [4.886803, 0.002986, 14.51975], [7.381426, -2.44266, 14.504712], [4.956847, 4.950094, 14.51975], [3.702787, 1.260476, 16.181323], [6.14337, -1.211537, 16.200845], [3.70028, 6.164618, 16.200845], [6.140864, 3.692605, 16.181323], [3.692025, -1.21286, 16.229302], [4.921825, 2.47654, 0.021203], [4.917707, 4.924777, 0.020862], [2.456001, 0.032078, 0.016359], [7.387649, 4.921002, 0.016359], [4.925944, 0.028303, 0.020862], [6.138067, 3.692225, 1.760217], [3.692025, -1.21286, 1.699269], [3.705583, 1.260856, 1.760217], [6.163148, -1.23271, 1.757248], [3.680503, 6.18579, 1.757248], [7.322087, 4.926681, 3.427832], [4.922357, -0.048516, 3.419321], [4.921825, 2.47654, 3.629554], [4.921293, 5.001597, 3.419321], [2.521563, 0.026399, 3.427832], [5.078749, 0.826704, 12.366715], [4.764902, 4.126376, 12.366715], [1.227902, 1.264595, 12.876836], [3.692025, -1.21286, 12.603118], [8.615748, 3.688485, 12.876836], [4.619843, 5.847415, 10.664669], [6.519812, 4.397536, 10.720225], [3.323838, 0.555545, 10.720225], [5.223807, -0.894335, 10.664669], [4.921825, 2.47654, 10.615276], [3.692025, -1.21286, 8.893421], [8.067982, 4.66594, 8.885987], [5.141906, 0.747806, 8.917399], [4.701744, 4.205275, 8.917399], [1.775669, 0.28714, 8.885987], [5.39544, -0.976288, 7.163792], [7.381426, -2.44266, 7.257445], [4.44821, 5.929369, 7.163792], [6.374286, 4.454683, 7.149126], [3.469365, 0.498397, 7.149126], [4.633414, 4.154487, 5.487896], [1.673568, 0.293531, 5.503781], [3.692025, -1.21286, 5.285461], [8.170083, 4.65955, 5.503781], [5.210237, 0.798593, 5.487896]]}}], "run_times": ["r²SCAN equation of state in the DFT code (1 atoms): 30 s on 16 vCPUs (AMD EPYC).", "vibrations with the learned potential PET-OMat (108 atoms): 71 s on 16 vCPUs (AMD EPYC).", "search for sites, and vibrations, with the learned potential PET-OMat, 4 runs (88 to 108 atoms): 93 to 293 s each on 16 vCPUs (AMD EPYC).", "r²SCAN relaxation, 5 runs (100 to 108 atoms): 260 to 561 s each on 16 vCPUs (AMD EPYC).", "search for the boundary's structure with the learned potential PET-OMat, 3 runs (88 to 100 atoms): 43 to 80 s each on 16 vCPUs (AMD EPYC, Intel Xeon).", "r²SCAN relaxation, 7 runs (88 to 96 atoms): 182 to 1,049 s each on 60 vCPUs (AMD EPYC)."]}